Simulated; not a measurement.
{"material": "Li in Au at 500 K", "family": "solutes at the grain boundaries of liners, plugs and other chip metals", "design": {"metal": "Au", "solute": "Li", "kelvin": 500}, "subject": "A solute's segregation to high-angle grain boundaries of a metal", "method": "The DFT code: r²SCAN with PAW at 420 eV and Gaussian smearing of 0.2 eV, extrapolated to none, with spin where the host is Co, and a starting spin on solutes that may keep one. One solute lies in a crystal of 96 to 128 atoms, or at one of three high-angle boundaries in a periodic bicrystal of 80 to 112. The learned potential PET-OMat (or PET-MAD, for Ti, and for O and F in Co, Mo and W) picks up to four sites at each, and DFT relaxes them. The boundaries' widths, the harmonic vibrations and the thermal expansion come from such a potential. White and Coghlan's isotherm combines the sites. Each energy is corrected, from DFT's stress, for the strain that the cell would release if the grain could swell or the boundary widen. The boundary's stiffness is the potential's.", "check_against_measurements": {"summary": "No usable free energy of one solute was found measured in any of these metals, so the checks are on others. On fourteen pairs in Cu, Ni, Al, Pt and Nb, the change between two solutes was 0.28 eV off, against 0.46 for predicting no change, and on ten in Fe it was 0.55 against 0.35, mostly since P and S were 1.1 and 0.7 eV too strong, with nearly every large change in the right direction. The measured values were about 0.6 of ours, so the error grows with the strength. Four pairs in hcp metals were checked, which is too few for a verdict. Ca and Y in Mg (−0.37 and −0.25 eV) were near the −0.32 and −0.27 that we derived from single boundaries' profiles (Mouhib 2024, whose own value from the peak is about −0.16, and Robson 2016). Co and Cr in Zr were too strong by 1.2 and 0.5 eV, against tracer diffusion's −0.07 and 0 (Corvalán Moya 2007), and the cause is unchecked. In an as-grown Ru film, which needn't be at equilibrium, one impurity that segregates in our calculation wasn't enriched at the boundaries (Wang and co-workers). Nothing checks the deepest site or the added volume, and the clean boundaries' energies, which the reports print, failed a check against hot metals, by threefold in W and Mo.", "properties": {"free energy of segregation to the boundaries": {"bar": "unchecked", "least_change_taken_as_resolved": "0.7 eV"}}, "failed": {"a clean boundary's energy": "an error in a change of 0.60 in the logarithm, against a bar of 0.30 and 0.50 for predicting no change"}}, "limits": "Three ordered boundaries stand for a polycrystal's. The sites fill independently, so solutes neither attract nor repel one another, beyond their own images 5 to 10 Å away. Whether the solute would dissolve or precipitate isn't tested. A site is set aside if the boundary rebuilds around it and stays so without the solute. In the small cell one grain can slide about 1 Å towards a solute. Such sites are kept, and their number is rough. A solute with no preference comes out near −0.05 eV, since the sites that are counted can make several monolayers. The boundaries in Ti, hcp Co and Au include twins or other boundaries of low energy, since some that are more general rebuild in the potential. r²SCAN in the DFT code gives hcp Co a fault of −75 mJ/m², against a measured 27 (Korner 1983), and magnetises Pd, which is held nonmagnetic here. The causes are unchecked. A solute with spin starts from one state in each cell, and no lower one is sought. In test cells of non-magnetic metals, of which only Cu's had a grain boundary, other starts lowered none by more than 0.13 eV, except Co in Au (0.7 eV). At the twist boundaries of Ti and hcp Co, the k-mesh lacks some of the cell's symmetry along its long axis, which the DFT code may warn of. The effect wasn't measured.", "values": [{"property": "volume that one dissolved atom adds", "value": -3.859, "unit": "Å³"}, {"property": "free energy of segregation to the boundaries", "value": -0.093, "unit": "eV"}, {"property": "segregation energy at the deepest site that was calculated", "value": -0.097, "unit": "eV"}], "free_energy_of_segregation_eV_by_kelvin": {"400": -0.076, "500": -0.093, "600": -0.111, "700": -0.131, "800": -0.153, "900": -0.177}, "report": "Au is fcc here, with a = 4.124 Å and a bulk modulus of 153 GPa.\nIn the grain, Li (in place of one Au, 12 neighbours at 2.87 Å and the next at 4.11) changes the volume by -3.86 Å³, or -22% of one Au atom's. The learned potential PET-OMat relaxed that cell, and r²SCAN's forces on it were too small to ask for a further step.\nThe energy to move one Li from the grain to each site, without vibrations, so that a negative one attracts it. The learned potential PET-OMat picked and first relaxed these sites, and r²SCAN in the DFT code relaxed them further wherever its forces asked for that. A site's number names a place in that clean boundary, and is the same for every solute in this metal. Its count can take in other sites that are nearly alike.\n  Σ9(221) tilt, clean 0.28 J/m² at 0 K:\n    -0.10 eV, counted as 3.9 sites/nm² (in place of one Au, 0.0 Å from site 10, with like sites only 2.92 Å apart, 12 neighbours at 2.76–2.95 Å and the next at 4.05)\n    +0.02 eV, counted as 3.9 sites/nm² (in place of one Au, 0.0 Å from site 8, with like sites only 2.91 Å apart, 12 neighbours at 2.84–2.98 Å and the next at 4.01)\n    +0.05 eV, counted as 7.8 sites/nm² (in place of one Au, 0.0 Å from site 9, with like sites only 2.92 Å apart, 12 neighbours at 2.79–2.93 Å and the next at 4.05)\n    +0.44 eV, counted as 7.8 sites/nm² (interstitial, with like sites only 2.91 Å apart, 8 neighbours at 2.40–2.65 Å and the next at 3.58)\n  Σ11(113) tilt, clean 0.12 J/m² at 0 K:\n    -0.01 eV, counted as 21.3 sites/nm² (in place of one Au, 0.0 Å from site 4, with like sites only 2.86 Å apart, 12 neighbours at 2.82–2.95 Å and the next at 4.01)\n    +0.06 eV, counted as 14.2 sites/nm² (in place of one Au, 0.0 Å from site 1, with like sites only 2.75 Å apart, 11 neighbours at 2.68–2.98 Å and the next at 3.96)\n    +0.09 eV, counted as 7.1 sites/nm² (in place of one Au, 0.0 Å from site 3, with like sites only 2.92 Å apart, 12 neighbours at 2.87–2.99 Å and the next at 4.13)\n  Σ5(100) twist, clean 0.32 J/m² at 0 K:\n    -0.03 eV, counted as 18.8 sites/nm² (in place of one Au, 0.1 Å from site 3, 12 neighbours at 2.81–3.10 Å and the next at 4.05)\n    +0.03 eV, counted as 4.7 sites/nm² (in place of one Au, 0.0 Å from site 5, 12 neighbours at 2.83–2.94 Å and the next at 4.07)\n    +0.14 eV, counted as 18.8 sites/nm² (in place of one Au, 0.1 Å from site 1, with like sites only 2.70 Å apart, 10 neighbours at 2.60–2.98 Å and the next at 3.59)\n    +0.59 eV, counted as 9.4 sites/nm² (interstitial, 11 neighbours at 2.50–3.24 Å and the next at 3.98)\nTo the three boundaries together, at 500 K and a quarter of a monolayer, the free energy of segregation is -0.09 eV. It would be -0.04 without the vibrations and thermal expansion, which are the learned potential's, on the structures that it relaxed.", "cells": [{"cell": "clean grain", "dft_version": "0.2.0", "k_mesh": [6, 6, 6], "energy_eV": -1421658.4147126144, "stress_GPa": [[-0.0061, 0.0, 0.0], [0.0, -0.0061, 0.0], [0.0, 0.0, -0.0061]], "total_site_moment_bohr_magnetons": 0.0, "start_made_by": "the ideal lattice", "start_angstrom": {"symbols": ["Au", "Au", "Au", "Au", "Au", "Au", "Au", "Au", "Au", "Au", "Au", "Au", "Au", "Au", "Au", "Au", "Au", "Au", "Au", "Au", "Au", "Au", "Au", "Au", "Au", "Au", "Au", "Au", "Au", "Au", "Au", "Au", "Au", "Au", "Au", "Au", "Au", "Au", "Au", "Au", "Au", "Au", "Au", "Au", "Au", "Au", "Au", "Au", "Au", "Au", "Au", "Au", "Au", "Au", "Au", "Au", "Au", "Au", "Au", "Au", "Au", "Au", "Au", "Au", "Au", "Au", "Au", "Au", "Au", "Au", "Au", "Au", "Au", "Au", "Au", "Au", "Au", "Au", "Au", "Au", "Au", "Au", "Au", "Au", "Au", "Au", "Au", "Au", "Au", "Au", "Au", "Au", "Au", "Au", "Au", "Au", "Au", "Au", "Au", "Au", "Au", "Au", "Au", "Au", "Au", "Au", "Au", "Au"], "cell": [[12.3729, 0.0, 0.0], [0.0, 12.3729, 0.0], [0.0, 0.0, 12.3729]], "positions": [[0.0, 0.0, 0.0], [0.0, 2.06215, 2.06215], [2.06215, 0.0, 2.06215], [2.06215, 2.06215, 0.0], [0.0, 0.0, 4.1243], [0.0, 2.06215, 6.18645], [2.06215, 0.0, 6.18645], [2.06215, 2.06215, 4.1243], [0.0, 0.0, 8.2486], [0.0, 2.06215, 10.31075], [2.06215, 0.0, 10.31075], [2.06215, 2.06215, 8.2486], [0.0, 4.1243, 0.0], [0.0, 6.18645, 2.06215], [2.06215, 4.1243, 2.06215], [2.06215, 6.18645, 0.0], [0.0, 4.1243, 4.1243], [0.0, 6.18645, 6.18645], [2.06215, 4.1243, 6.18645], [2.06215, 6.18645, 4.1243], [0.0, 4.1243, 8.2486], [0.0, 6.18645, 10.31075], [2.06215, 4.1243, 10.31075], [2.06215, 6.18645, 8.2486], [0.0, 8.2486, 0.0], [0.0, 10.31075, 2.06215], [2.06215, 8.2486, 2.06215], [2.06215, 10.31075, 0.0], [0.0, 8.2486, 4.1243], [0.0, 10.31075, 6.18645], [2.06215, 8.2486, 6.18645], [2.06215, 10.31075, 4.1243], [0.0, 8.2486, 8.2486], [0.0, 10.31075, 10.31075], [2.06215, 8.2486, 10.31075], [2.06215, 10.31075, 8.2486], [4.1243, 0.0, 0.0], [4.1243, 2.06215, 2.06215], [6.18645, 0.0, 2.06215], [6.18645, 2.06215, 0.0], [4.1243, 0.0, 4.1243], [4.1243, 2.06215, 6.18645], [6.18645, 0.0, 6.18645], [6.18645, 2.06215, 4.1243], [4.1243, 0.0, 8.2486], [4.1243, 2.06215, 10.31075], [6.18645, 0.0, 10.31075], [6.18645, 2.06215, 8.2486], [4.1243, 4.1243, 0.0], [4.1243, 6.18645, 2.06215], [6.18645, 4.1243, 2.06215], [6.18645, 6.18645, 0.0], [4.1243, 4.1243, 4.1243], [4.1243, 6.18645, 6.18645], [6.18645, 4.1243, 6.18645], [6.18645, 6.18645, 4.1243], [4.1243, 4.1243, 8.2486], [4.1243, 6.18645, 10.31075], [6.18645, 4.1243, 10.31075], [6.18645, 6.18645, 8.2486], [4.1243, 8.2486, 0.0], [4.1243, 10.31075, 2.06215], [6.18645, 8.2486, 2.06215], [6.18645, 10.31075, 0.0], [4.1243, 8.2486, 4.1243], [4.1243, 10.31075, 6.18645], [6.18645, 8.2486, 6.18645], [6.18645, 10.31075, 4.1243], [4.1243, 8.2486, 8.2486], [4.1243, 10.31075, 10.31075], [6.18645, 8.2486, 10.31075], [6.18645, 10.31075, 8.2486], [8.2486, 0.0, 0.0], [8.2486, 2.06215, 2.06215], [10.31075, 0.0, 2.06215], [10.31075, 2.06215, 0.0], [8.2486, 0.0, 4.1243], [8.2486, 2.06215, 6.18645], [10.31075, 0.0, 6.18645], [10.31075, 2.06215, 4.1243], [8.2486, 0.0, 8.2486], [8.2486, 2.06215, 10.31075], [10.31075, 0.0, 10.31075], [10.31075, 2.06215, 8.2486], [8.2486, 4.1243, 0.0], [8.2486, 6.18645, 2.06215], [10.31075, 4.1243, 2.06215], [10.31075, 6.18645, 0.0], [8.2486, 4.1243, 4.1243], [8.2486, 6.18645, 6.18645], [10.31075, 4.1243, 6.18645], [10.31075, 6.18645, 4.1243], [8.2486, 4.1243, 8.2486], [8.2486, 6.18645, 10.31075], [10.31075, 4.1243, 10.31075], [10.31075, 6.18645, 8.2486], [8.2486, 8.2486, 0.0], [8.2486, 10.31075, 2.06215], [10.31075, 8.2486, 2.06215], [10.31075, 10.31075, 0.0], [8.2486, 8.2486, 4.1243], [8.2486, 10.31075, 6.18645], [10.31075, 8.2486, 6.18645], [10.31075, 10.31075, 4.1243], [8.2486, 8.2486, 8.2486], [8.2486, 10.31075, 10.31075], [10.31075, 8.2486, 10.31075], [10.31075, 10.31075, 8.2486]]}, "relaxed_by_dft_angstrom": {"symbols": ["Au", "Au", "Au", "Au", "Au", "Au", "Au", "Au", "Au", "Au", "Au", "Au", "Au", "Au", "Au", "Au", "Au", "Au", "Au", "Au", "Au", "Au", "Au", "Au", "Au", "Au", "Au", "Au", "Au", "Au", "Au", "Au", "Au", "Au", "Au", "Au", "Au", "Au", "Au", "Au", "Au", "Au", "Au", "Au", "Au", "Au", "Au", "Au", "Au", "Au", "Au", "Au", "Au", "Au", "Au", "Au", "Au", "Au", "Au", "Au", "Au", "Au", "Au", "Au", "Au", "Au", "Au", "Au", "Au", "Au", "Au", "Au", "Au", "Au", "Au", "Au", "Au", "Au", "Au", "Au", "Au", "Au", "Au", "Au", "Au", "Au", "Au", "Au", "Au", "Au", "Au", "Au", "Au", "Au", "Au", "Au", "Au", "Au", "Au", "Au", "Au", "Au", "Au", "Au", "Au", "Au", "Au", "Au"], "cell": [[12.3729, 0.0, 0.0], [0.0, 12.3729, 0.0], [0.0, 0.0, 12.3729]], "positions": [[0.0, 0.0, 0.0], [0.0, 2.06215, 2.06215], [2.06215, 0.0, 2.06215], [2.06215, 2.06215, 0.0], [0.0, 0.0, 4.1243], [0.0, 2.06215, 6.18645], [2.06215, 0.0, 6.18645], [2.06215, 2.06215, 4.1243], [0.0, 0.0, 8.2486], [0.0, 2.06215, 10.31075], [2.06215, 0.0, 10.31075], [2.06215, 2.06215, 8.2486], [0.0, 4.1243, 0.0], [0.0, 6.18645, 2.06215], [2.06215, 4.1243, 2.06215], [2.06215, 6.18645, 0.0], [0.0, 4.1243, 4.1243], [0.0, 6.18645, 6.18645], [2.06215, 4.1243, 6.18645], [2.06215, 6.18645, 4.1243], [0.0, 4.1243, 8.2486], [0.0, 6.18645, 10.31075], [2.06215, 4.1243, 10.31075], [2.06215, 6.18645, 8.2486], [0.0, 8.2486, 0.0], [0.0, 10.31075, 2.06215], [2.06215, 8.2486, 2.06215], [2.06215, 10.31075, 0.0], [0.0, 8.2486, 4.1243], [0.0, 10.31075, 6.18645], [2.06215, 8.2486, 6.18645], [2.06215, 10.31075, 4.1243], [0.0, 8.2486, 8.2486], [0.0, 10.31075, 10.31075], [2.06215, 8.2486, 10.31075], [2.06215, 10.31075, 8.2486], [4.1243, 0.0, 0.0], [4.1243, 2.06215, 2.06215], [6.18645, 0.0, 2.06215], [6.18645, 2.06215, 0.0], [4.1243, 0.0, 4.1243], [4.1243, 2.06215, 6.18645], [6.18645, 0.0, 6.18645], [6.18645, 2.06215, 4.1243], [4.1243, 0.0, 8.2486], [4.1243, 2.06215, 10.31075], [6.18645, 0.0, 10.31075], [6.18645, 2.06215, 8.2486], [4.1243, 4.1243, 0.0], [4.1243, 6.18645, 2.06215], [6.18645, 4.1243, 2.06215], [6.18645, 6.18645, 0.0], [4.1243, 4.1243, 4.1243], [4.1243, 6.18645, 6.18645], [6.18645, 4.1243, 6.18645], [6.18645, 6.18645, 4.1243], [4.1243, 4.1243, 8.2486], [4.1243, 6.18645, 10.31075], [6.18645, 4.1243, 10.31075], [6.18645, 6.18645, 8.2486], [4.1243, 8.2486, 0.0], [4.1243, 10.31075, 2.06215], [6.18645, 8.2486, 2.06215], [6.18645, 10.31075, 0.0], [4.1243, 8.2486, 4.1243], [4.1243, 10.31075, 6.18645], [6.18645, 8.2486, 6.18645], [6.18645, 10.31075, 4.1243], [4.1243, 8.2486, 8.2486], [4.1243, 10.31075, 10.31075], [6.18645, 8.2486, 10.31075], [6.18645, 10.31075, 8.2486], [8.2486, 0.0, 0.0], [8.2486, 2.06215, 2.06215], [10.31075, 0.0, 2.06215], [10.31075, 2.06215, 0.0], [8.2486, 0.0, 4.1243], [8.2486, 2.06215, 6.18645], [10.31075, 0.0, 6.18645], [10.31075, 2.06215, 4.1243], [8.2486, 0.0, 8.2486], [8.2486, 2.06215, 10.31075], [10.31075, 0.0, 10.31075], [10.31075, 2.06215, 8.2486], [8.2486, 4.1243, 0.0], [8.2486, 6.18645, 2.06215], [10.31075, 4.1243, 2.06215], [10.31075, 6.18645, 0.0], [8.2486, 4.1243, 4.1243], [8.2486, 6.18645, 6.18645], [10.31075, 4.1243, 6.18645], [10.31075, 6.18645, 4.1243], [8.2486, 4.1243, 8.2486], [8.2486, 6.18645, 10.31075], [10.31075, 4.1243, 10.31075], [10.31075, 6.18645, 8.2486], [8.2486, 8.2486, 0.0], [8.2486, 10.31075, 2.06215], [10.31075, 8.2486, 2.06215], [10.31075, 10.31075, 0.0], [8.2486, 8.2486, 4.1243], [8.2486, 10.31075, 6.18645], [10.31075, 8.2486, 6.18645], [10.31075, 10.31075, 4.1243], [8.2486, 8.2486, 8.2486], [8.2486, 10.31075, 10.31075], [10.31075, 8.2486, 10.31075], [10.31075, 10.31075, 8.2486]]}}, {"cell": "grain with one Li", "site": "in place of one Au, 12 neighbours at 2.87 Å and the next at 4.11", "energy_from_the_grain_eV": 0.0, "k_mesh": [6, 6, 6], "energy_eV": -1408701.4370850222, "stress_GPa": [[0.3052, -0.0, -0.0], [-0.0, 0.3052, -0.0], [-0.0, -0.0, 0.3052]], "total_site_moment_bohr_magnetons": 0.0, "start_made_by": "relaxation in the learned potential PET-OMat", "start_angstrom": {"symbols": ["Li", "Au", "Au", "Au", "Au", "Au", "Au", "Au", "Au", "Au", "Au", "Au", "Au", "Au", "Au", "Au", "Au", "Au", "Au", "Au", "Au", "Au", "Au", "Au", "Au", "Au", "Au", "Au", "Au", "Au", "Au", "Au", "Au", "Au", "Au", "Au", "Au", "Au", "Au", "Au", "Au", "Au", "Au", "Au", "Au", "Au", "Au", "Au", "Au", "Au", "Au", "Au", "Au", "Au", "Au", "Au", "Au", "Au", "Au", "Au", "Au", "Au", "Au", "Au", "Au", "Au", "Au", "Au", "Au", "Au", "Au", "Au", "Au", "Au", "Au", "Au", "Au", "Au", "Au", "Au", "Au", "Au", "Au", "Au", "Au", "Au", "Au", "Au", "Au", "Au", "Au", "Au", "Au", "Au", "Au", "Au", "Au", "Au", "Au", "Au", "Au", "Au", "Au", "Au", "Au", "Au", "Au", "Au"], "cell": [[12.3729, 0.0, 0.0], [0.0, 12.3729, 0.0], [0.0, 0.0, 12.3729]], "positions": [[0.001142, 0.002503, 0.005775], [0.001142, 2.034649, 2.037921], [2.033287, 0.002503, 2.037921], [2.033287, 2.034649, 0.005775], [0.001142, 0.002503, 4.118156], [0.001142, 2.061045, 6.192225], [2.059683, 0.002503, 6.192225], [2.058964, 2.060326, 4.12131], [0.001142, 0.002503, 8.266294], [0.001142, 2.034649, 10.346529], [2.033287, 0.002503, 10.346529], [2.058964, 2.060326, 8.26314], [0.001142, 4.114884, 0.005775], [0.001142, 6.188953, 2.064316], [2.058964, 4.118038, 2.063598], [2.059683, 6.188953, 0.005775], [0.001142, 4.127385, 4.130657], [0.001142, 6.188953, 6.192225], [2.062208, 4.123797, 6.192225], [2.062208, 6.188953, 4.127069], [0.001142, 4.127385, 8.253793], [0.001142, 6.188953, 10.320134], [2.058964, 4.118038, 10.320853], [2.062208, 6.188953, 8.257381], [0.001142, 8.263022, 0.005775], [0.001142, 10.343257, 2.037921], [2.058964, 8.259868, 2.063598], [2.033287, 10.343257, 0.005775], [0.001142, 8.250521, 4.130657], [0.001142, 10.316862, 6.192225], [2.062208, 8.254109, 6.192225], [2.058964, 10.317581, 4.12131], [0.001142, 8.250521, 8.253793], [0.001142, 10.343257, 10.346529], [2.058964, 8.259868, 10.320853], [2.058964, 10.317581, 8.26314], [4.113523, 0.002503, 0.005775], [4.116677, 2.060326, 2.063598], [6.187592, 0.002503, 2.064316], [6.187592, 2.061045, 0.005775], [4.126024, 0.002503, 4.130657], [4.122435, 2.06357, 6.192225], [6.187592, 0.002503, 6.192225], [6.187592, 2.06357, 4.127069], [4.126024, 0.002503, 8.253793], [4.116677, 2.060326, 10.320853], [6.187592, 0.002503, 10.320134], [6.187592, 2.06357, 8.257381], [4.126024, 4.127385, 0.005775], [4.122435, 6.188953, 2.066842], [6.187592, 4.123797, 2.066842], [6.187592, 6.188953, 0.005775], [4.123046, 4.124408, 4.12768], [4.123827, 6.188953, 6.192225], [6.187592, 4.125189, 6.192225], [6.187592, 6.188953, 4.128461], [4.123046, 4.124408, 8.25677], [4.122435, 6.188953, 10.317609], [6.187592, 4.123797, 10.317609], [6.187592, 6.188953, 8.255989], [4.126024, 8.250521, 0.005775], [4.116677, 10.317581, 2.063598], [6.187592, 8.254109, 2.066842], [6.187592, 10.316862, 0.005775], [4.123046, 8.253498, 4.12768], [4.122435, 10.314337, 6.192225], [6.187592, 8.252717, 6.192225], [6.187592, 10.314337, 4.127069], [4.123046, 8.253498, 8.25677], [4.116677, 10.317581, 10.320853], [6.187592, 8.254109, 10.317609], [6.187592, 10.314337, 8.257381], [8.26166, 0.002503, 0.005775], [8.258506, 2.060326, 2.063598], [10.341896, 0.002503, 2.037921], [10.341896, 2.034649, 0.005775], [8.249159, 0.002503, 4.130657], [8.252748, 2.06357, 6.192225], [10.3155, 0.002503, 6.192225], [10.316219, 2.060326, 4.12131], [8.249159, 0.002503, 8.253793], [8.258506, 2.060326, 10.320853], [10.341896, 0.002503, 10.346529], [10.316219, 2.060326, 8.26314], [8.249159, 4.127385, 0.005775], [8.252748, 6.188953, 2.066842], [10.316219, 4.118038, 2.063598], [10.3155, 6.188953, 0.005775], [8.252137, 4.124408, 4.12768], [8.251356, 6.188953, 6.192225], [10.312975, 4.123797, 6.192225], [10.312975, 6.188953, 4.127069], [8.252137, 4.124408, 8.25677], [8.252748, 6.188953, 10.317609], [10.316219, 4.118038, 10.320853], [10.312975, 6.188953, 8.257381], [8.249159, 8.250521, 0.005775], [8.258506, 10.317581, 2.063598], [10.316219, 8.259868, 2.063598], [10.341896, 10.343257, 0.005775], [8.252137, 8.253498, 4.12768], [8.252748, 10.314337, 6.192225], [10.312975, 8.254109, 6.192225], [10.316219, 10.317581, 4.12131], [8.252137, 8.253498, 8.25677], [8.258506, 10.317581, 10.320853], [10.316219, 8.259868, 10.320853], [10.316219, 10.317581, 8.26314]]}, "relaxed_by_dft_angstrom": {"symbols": ["Li", "Au", "Au", "Au", "Au", "Au", "Au", "Au", "Au", "Au", "Au", "Au", "Au", "Au", "Au", "Au", "Au", "Au", "Au", "Au", "Au", "Au", "Au", "Au", "Au", "Au", "Au", "Au", "Au", "Au", "Au", "Au", "Au", "Au", "Au", "Au", "Au", "Au", "Au", "Au", "Au", "Au", "Au", "Au", "Au", "Au", "Au", "Au", "Au", "Au", "Au", "Au", "Au", "Au", "Au", "Au", "Au", "Au", "Au", "Au", "Au", "Au", "Au", "Au", "Au", "Au", "Au", "Au", "Au", "Au", "Au", "Au", "Au", "Au", "Au", "Au", "Au", "Au", "Au", "Au", "Au", "Au", "Au", "Au", "Au", "Au", "Au", "Au", "Au", "Au", "Au", "Au", "Au", "Au", "Au", "Au", "Au", "Au", "Au", "Au", "Au", "Au", "Au", "Au", "Au", "Au", "Au", "Au"], "cell": [[12.3729, 0.0, 0.0], [0.0, 12.3729, 0.0], [0.0, 0.0, 12.3729]], "positions": [[0.001142, 0.002503, 0.005775], [0.001142, 2.034649, 2.037921], [2.033287, 0.002503, 2.037921], [2.033287, 2.034649, 0.005775], [0.001142, 0.002503, 4.118156], [0.001142, 2.061044, 6.192225], [2.059683, 0.002503, 6.192225], [2.058964, 2.060326, 4.12131], [0.001142, 0.002503, 8.266294], [0.001142, 2.034649, 10.346529], [2.033287, 0.002503, 10.346529], [2.058964, 2.060326, 8.26314], [0.001142, 4.114884, 0.005775], [0.001142, 6.188953, 2.064316], [2.058964, 4.118038, 2.063598], [2.059683, 6.188953, 0.005775], [0.001142, 4.127385, 4.130657], [0.001142, 6.188953, 6.192225], [2.062208, 4.123797, 6.192225], [2.062208, 6.188953, 4.127069], [0.001142, 4.127385, 8.253793], [0.001142, 6.188953, 10.320134], [2.058964, 4.118038, 10.320853], [2.062208, 6.188953, 8.257381], [0.001142, 8.263022, 0.005775], [0.001142, 10.343257, 2.037921], [2.058964, 8.259868, 2.063598], [2.033287, 10.343257, 0.005775], [0.001142, 8.250521, 4.130657], [0.001142, 10.316862, 6.192225], [2.062208, 8.254109, 6.192225], [2.058964, 10.317581, 4.12131], [0.001142, 8.250521, 8.253793], [0.001142, 10.343257, 10.346529], [2.058964, 8.259868, 10.320853], [2.058964, 10.317581, 8.26314], [4.113523, 0.002503, 0.005775], [4.116677, 2.060326, 2.063598], [6.187592, 0.002503, 2.064316], [6.187592, 2.061044, 0.005775], [4.126024, 0.002503, 4.130657], [4.122436, 2.06357, 6.192225], [6.187592, 0.002503, 6.192225], [6.187592, 2.06357, 4.127069], [4.126024, 0.002503, 8.253793], [4.116677, 2.060326, 10.320853], [6.187592, 0.002503, 10.320134], [6.187592, 2.06357, 8.257381], [4.126024, 4.127385, 0.005775], [4.122436, 6.188953, 2.066842], [6.187592, 4.123797, 2.066842], [6.187592, 6.188953, 0.005775], [4.123046, 4.124408, 4.12768], [4.123828, 6.188953, 6.192225], [6.187592, 4.125189, 6.192225], [6.187592, 6.188953, 4.128461], [4.123046, 4.124408, 8.25677], [4.122436, 6.188953, 10.317609], [6.187592, 4.123797, 10.317609], [6.187592, 6.188953, 8.255989], [4.126024, 8.250521, 0.005775], [4.116677, 10.317581, 2.063598], [6.187592, 8.254109, 2.066842], [6.187592, 10.316862, 0.005775], [4.123046, 8.253498, 4.12768], [4.122436, 10.314337, 6.192225], [6.187592, 8.252717, 6.192225], [6.187592, 10.314337, 4.127069], [4.123046, 8.253498, 8.25677], [4.116677, 10.317581, 10.320853], [6.187592, 8.254109, 10.317609], [6.187592, 10.314337, 8.257381], [8.26166, 0.002503, 0.005775], [8.258506, 2.060326, 2.063598], [10.341896, 0.002503, 2.037921], [10.341896, 2.034649, 0.005775], [8.249159, 0.002503, 4.130657], [8.252748, 2.06357, 6.192225], [10.3155, 0.002503, 6.192225], [10.316219, 2.060326, 4.12131], [8.249159, 0.002503, 8.253793], [8.258506, 2.060326, 10.320853], [10.341896, 0.002503, 10.346529], [10.316219, 2.060326, 8.26314], [8.249159, 4.127385, 0.005775], [8.252748, 6.188953, 2.066842], [10.316219, 4.118038, 2.063598], [10.3155, 6.188953, 0.005775], [8.252137, 4.124408, 4.12768], [8.251356, 6.188953, 6.192225], [10.312975, 4.123797, 6.192225], [10.312975, 6.188953, 4.127069], [8.252137, 4.124408, 8.25677], [8.252748, 6.188953, 10.317609], [10.316219, 4.118038, 10.320853], [10.312975, 6.188953, 8.257381], [8.249159, 8.250521, 0.005775], [8.258506, 10.317581, 2.063598], [10.316219, 8.259868, 2.063598], [10.341896, 10.343257, 0.005775], [8.252137, 8.253498, 4.12768], [8.252748, 10.314337, 6.192225], [10.312975, 8.254109, 6.192225], [10.316219, 10.317581, 4.12131], [8.252137, 8.253498, 8.25677], [8.258506, 10.317581, 10.320853], [10.316219, 8.259868, 10.320853], [10.316219, 10.317581, 8.26314]]}}, {"cell": "clean Σ9(221) tilt boundary", "k_mesh": [4, 4, 2], "energy_eV": -1263693.6479817806, "stress_GPa": [[1.8215, -0.0, -0.0], [-0.0, 0.8446, -0.0224], [-0.0, -0.0224, 0.1522]], "total_site_moment_bohr_magnetons": 0.0, "start_made_by": "relaxation in the learned potential PET-OMat", "start_angstrom": {"symbols": ["Au", "Au", "Au", "Au", "Au", "Au", "Au", "Au", "Au", "Au", "Au", "Au", "Au", "Au", "Au", "Au", "Au", "Au", "Au", "Au", "Au", "Au", "Au", "Au", "Au", "Au", "Au", "Au", "Au", "Au", "Au", "Au", "Au", "Au", "Au", "Au", "Au", "Au", "Au", "Au", "Au", "Au", "Au", "Au", "Au", "Au", "Au", "Au", "Au", "Au", "Au", "Au", "Au", "Au", "Au", "Au", "Au", "Au", "Au", "Au", "Au", "Au", "Au", "Au", "Au", "Au", "Au", "Au", "Au", "Au", "Au", "Au", "Au", "Au", "Au", "Au", "Au", "Au", "Au", "Au", "Au", "Au", "Au", "Au", "Au", "Au", "Au", "Au", "Au", "Au", "Au", "Au", "Au", "Au", "Au", "Au"], "cell": [[8.748961, -0.0, -0.0], [-0.0, 8.748961, -0.0], [-0.0, 0.874896, 22.723757]], "positions": [[0.733412, 8.960013, 17.651786], [2.191572, 2.654693, 18.190773], [0.733412, 5.008933, 18.8799], [2.191572, 7.443583, 19.701152], [0.733412, 1.157521, 20.371398], [2.191572, 3.588873, 20.951993], [0.733412, 5.997183, 21.730097], [2.191572, 8.419217, 22.417087], [0.733412, 1.274692, 0.333305], [2.191572, 3.696726, 1.020296], [0.733412, 6.105035, 1.798399], [2.191572, 8.536388, 2.378995], [0.733412, 2.250326, 3.049241], [2.191572, 4.684976, 3.870492], [0.733412, 7.039216, 4.559619], [2.191572, 0.733896, 5.098607], [2.191572, 6.579051, 16.989356], [0.733412, 2.227644, 15.759791], [2.191572, 4.598527, 15.063931], [0.733412, 7.06246, 14.569688], [2.191572, 0.665099, 13.858661], [0.733412, 3.07793, 13.030464], [2.191572, 5.591557, 12.386317], [0.733412, 8.031318, 11.790418], [2.191572, 1.662591, 10.959975], [0.733412, 4.102352, 10.364076], [2.191572, 6.615979, 9.719929], [0.733412, 9.02881, 8.891731], [2.191572, 2.631449, 8.180705], [0.733412, 5.095382, 7.686462], [2.191572, 7.466265, 6.990602], [0.733412, 3.114858, 5.761037], [3.649732, 8.960013, 17.651786], [5.107893, 2.654693, 18.190773], [3.649732, 5.008933, 18.8799], [5.107893, 7.443583, 19.701152], [3.649732, 1.157521, 20.371398], [5.107893, 3.588873, 20.951993], [3.649732, 5.997183, 21.730097], [5.107893, 8.419217, 22.417087], [3.649732, 1.274692, 0.333305], [5.107893, 3.696726, 1.020296], [3.649732, 6.105035, 1.798399], [5.107893, 8.536388, 2.378995], [3.649732, 2.250326, 3.049241], [5.107893, 4.684976, 3.870492], [3.649732, 7.039216, 4.559619], [5.107893, 0.733896, 5.098607], [5.107893, 6.579051, 16.989356], [3.649732, 2.227644, 15.759791], [5.107893, 4.598527, 15.063931], [3.649732, 7.06246, 14.569688], [5.107893, 0.665099, 13.858661], [3.649732, 3.07793, 13.030464], [5.107893, 5.591557, 12.386317], [3.649732, 8.031318, 11.790418], [5.107893, 1.662591, 10.959975], [3.649732, 4.102352, 10.364076], [5.107893, 6.615979, 9.719929], [3.649732, 9.02881, 8.891731], [5.107893, 2.631449, 8.180705], [3.649732, 5.095382, 7.686462], [5.107893, 7.466265, 6.990602], [3.649732, 3.114858, 5.761037], [6.566053, 8.960013, 17.651786], [8.024213, 2.654693, 18.190773], [6.566053, 5.008933, 18.8799], [8.024213, 7.443583, 19.701152], [6.566053, 1.157521, 20.371398], [8.024213, 3.588873, 20.951993], [6.566053, 5.997183, 21.730097], [8.024213, 8.419217, 22.417087], [6.566053, 1.274692, 0.333305], [8.024213, 3.696726, 1.020296], [6.566053, 6.105035, 1.798399], [8.024213, 8.536388, 2.378995], [6.566053, 2.250326, 3.049241], [8.024213, 4.684976, 3.870492], [6.566053, 7.039216, 4.559619], [8.024213, 0.733896, 5.098607], [8.024213, 6.579051, 16.989356], [6.566053, 2.227644, 15.759791], [8.024213, 4.598527, 15.063931], [6.566053, 7.06246, 14.569688], [8.024213, 0.665099, 13.858661], [6.566053, 3.07793, 13.030464], [8.024213, 5.591557, 12.386317], [6.566053, 8.031318, 11.790418], [8.024213, 1.662591, 10.959975], [6.566053, 4.102352, 10.364076], [8.024213, 6.615979, 9.719929], [6.566053, 9.02881, 8.891731], [8.024213, 2.631449, 8.180705], [6.566053, 5.095382, 7.686462], [8.024213, 7.466265, 6.990602], [6.566053, 3.114858, 5.761037]]}, "relaxed_by_dft_angstrom": {"symbols": ["Au", "Au", "Au", "Au", "Au", "Au", "Au", "Au", "Au", "Au", "Au", "Au", "Au", "Au", "Au", "Au", "Au", "Au", "Au", "Au", "Au", "Au", "Au", "Au", "Au", "Au", "Au", "Au", "Au", "Au", "Au", "Au", "Au", "Au", "Au", "Au", "Au", "Au", "Au", "Au", "Au", "Au", "Au", "Au", "Au", "Au", "Au", "Au", "Au", "Au", "Au", "Au", "Au", "Au", "Au", "Au", "Au", "Au", "Au", "Au", "Au", "Au", "Au", "Au", "Au", "Au", "Au", "Au", "Au", "Au", "Au", "Au", "Au", "Au", "Au", "Au", "Au", "Au", "Au", "Au", "Au", "Au", "Au", "Au", "Au", "Au", "Au", "Au", "Au", "Au", "Au", "Au", "Au", "Au", "Au", "Au"], "cell": [[8.748961, 0.0, 0.0], [0.0, 8.748961, 0.0], [0.0, 0.874896, 22.723757]], "positions": [[0.733412, 8.955521, 17.629233], [2.191572, 2.656861, 18.177018], [0.733412, 5.007063, 18.882518], [2.191572, 7.455437, 19.694462], [0.733412, 1.166417, 20.348328], [2.191572, 3.591299, 20.96301], [0.733412, 6.002419, 21.722182], [2.191572, 8.431066, 22.413244], [0.733412, 1.262843, 0.337149], [2.191572, 3.69149, 1.02821], [0.733412, 6.10261, 1.787383], [2.191572, 8.527492, 2.402065], [0.733412, 2.238472, 3.055931], [2.191572, 4.686846, 3.867875], [0.733412, 7.037048, 4.573375], [2.191572, 0.738388, 5.12116], [2.191572, 6.568374, 16.993431], [0.733412, 2.22723, 15.748321], [2.191572, 4.59751, 15.075037], [0.733412, 7.068918, 14.577137], [2.191572, 0.666951, 13.856788], [0.733412, 3.088457, 13.025806], [2.191572, 5.590352, 12.39871], [0.733412, 8.030089, 11.785881], [2.191572, 1.66382, 10.964511], [0.733412, 4.103557, 10.351683], [2.191572, 6.605452, 9.724587], [0.733412, 9.026958, 8.893605], [2.191572, 2.624991, 8.173255], [0.733412, 5.096399, 7.675355], [2.191572, 7.466679, 7.002071], [0.733412, 3.125535, 5.756962], [3.649732, 8.955521, 17.629233], [5.107893, 2.656861, 18.177018], [3.649732, 5.007063, 18.882518], [5.107893, 7.455437, 19.694462], [3.649732, 1.166417, 20.348328], [5.107893, 3.591299, 20.96301], [3.649732, 6.002419, 21.722182], [5.107893, 8.431066, 22.413244], [3.649732, 1.262843, 0.337149], [5.107893, 3.69149, 1.02821], [3.649732, 6.10261, 1.787383], [5.107893, 8.527492, 2.402065], [3.649732, 2.238472, 3.055931], [5.107893, 4.686846, 3.867875], [3.649732, 7.037048, 4.573375], [5.107893, 0.738388, 5.12116], [5.107893, 6.568374, 16.993431], [3.649732, 2.22723, 15.748321], [5.107893, 4.59751, 15.075037], [3.649732, 7.068918, 14.577137], [5.107893, 0.666951, 13.856788], [3.649732, 3.088457, 13.025806], [5.107893, 5.590352, 12.39871], [3.649732, 8.030089, 11.785881], [5.107893, 1.66382, 10.964511], [3.649732, 4.103557, 10.351683], [5.107893, 6.605452, 9.724587], [3.649732, 9.026958, 8.893605], [5.107893, 2.624991, 8.173255], [3.649732, 5.096399, 7.675355], [5.107893, 7.466679, 7.002071], [3.649732, 3.125535, 5.756962], [6.566053, 8.955521, 17.629233], [8.024213, 2.656861, 18.177018], [6.566053, 5.007063, 18.882518], [8.024213, 7.455437, 19.694462], [6.566053, 1.166417, 20.348328], [8.024213, 3.591299, 20.96301], [6.566053, 6.002419, 21.722182], [8.024213, 8.431066, 22.413244], [6.566053, 1.262843, 0.337149], [8.024213, 3.69149, 1.02821], [6.566053, 6.10261, 1.787383], [8.024213, 8.527492, 2.402065], [6.566053, 2.238472, 3.055931], [8.024213, 4.686846, 3.867875], [6.566053, 7.037048, 4.573375], [8.024213, 0.738388, 5.12116], [8.024213, 6.568374, 16.993431], [6.566053, 2.22723, 15.748321], [8.024213, 4.59751, 15.075037], [6.566053, 7.068918, 14.577137], [8.024213, 0.666951, 13.856788], [6.566053, 3.088457, 13.025806], [8.024213, 5.590352, 12.39871], [6.566053, 8.030089, 11.785881], [8.024213, 1.66382, 10.964511], [6.566053, 4.103557, 10.351683], [8.024213, 6.605452, 9.724587], [6.566053, 9.026958, 8.893605], [8.024213, 2.624991, 8.173255], [6.566053, 5.096399, 7.675355], [8.024213, 7.466679, 7.002071], [6.566053, 3.125535, 5.756962]]}}, {"cell": "Σ9(221) tilt boundary with one Li", "site": "in place of one Au, 0.0 Å from site 10, with like sites only 2.92 Å apart, 12 neighbours at 2.76–2.95 Å and the next at 4.05", "energy_from_the_grain_eV": -0.097, "k_mesh": [4, 4, 2], "energy_eV": -1250736.7691015252, "stress_GPa": [[2.0968, -0.0, -0.0], [-0.0, 1.1298, -0.0064], [-0.0, -0.0064, 0.4038]], "total_site_moment_bohr_magnetons": 0.0, "start_made_by": "relaxation in the learned potential PET-OMat", "start_angstrom": {"symbols": ["Au", "Au", "Au", "Au", "Au", "Au", "Au", "Au", "Au", "Au", "Au", "Au", "Au", "Au", "Au", "Au", "Au", "Au", "Au", "Au", "Au", "Au", "Au", "Au", "Au", "Au", "Au", "Au", "Au", "Au", "Au", "Au", "Au", "Au", "Au", "Au", "Au", "Au", "Au", "Au", "Au", "Au", "Au", "Au", "Au", "Au", "Au", "Au", "Au", "Au", "Au", "Au", "Au", "Au", "Au", "Au", "Au", "Au", "Au", "Au", "Au", "Au", "Au", "Au", "Au", "Au", "Au", "Au", "Au", "Au", "Au", "Au", "Au", "Au", "Au", "Au", "Au", "Au", "Au", "Au", "Au", "Au", "Au", "Au", "Au", "Au", "Li", "Au", "Au", "Au", "Au", "Au", "Au", "Au", "Au", "Au"], "cell": [[8.748961, 0.0, 0.0], [0.0, 8.748961, 0.0], [0.0, 0.874896, 22.723757]], "positions": [[0.736063, 8.951539, 17.626394], [2.191169, 2.654668, 18.169388], [0.733058, 5.00418, 18.873664], [2.191274, 7.453043, 19.692663], [0.734181, 1.163844, 20.35046], [2.190841, 3.58918, 20.96255], [0.733984, 6.002645, 21.720752], [2.192837, 8.432811, 22.416016], [0.73392, 1.266591, 0.342107], [2.192808, 3.696695, 1.030035], [0.7344, 6.110549, 1.789192], [2.192779, 8.537581, 2.410206], [0.735562, 2.250401, 3.065118], [2.192079, 4.700998, 3.872035], [0.736159, 7.053336, 4.578533], [2.193468, 0.752367, 5.135628], [2.196727, 6.565581, 16.988973], [0.729737, 2.217162, 15.740536], [2.183463, 4.589094, 15.074205], [0.723521, 7.056796, 14.553767], [2.195721, 0.653508, 13.84991], [0.724099, 3.102992, 13.027306], [2.148707, 5.597789, 12.415193], [0.712036, 8.006303, 11.796067], [2.191301, 1.694165, 10.965952], [0.706429, 4.150713, 10.400947], [2.183721, 6.610544, 9.744263], [0.728731, 9.028706, 8.914743], [2.193613, 2.619738, 8.177053], [0.732282, 5.100939, 7.698808], [2.190957, 7.472399, 7.016596], [0.733108, 3.144521, 5.768194], [3.650677, 8.953703, 17.627488], [5.110184, 2.654668, 18.169388], [3.650677, 5.000598, 18.884866], [5.110079, 7.453043, 19.692663], [3.650677, 1.165672, 20.34827], [5.110512, 3.58918, 20.96255], [3.650677, 6.002669, 21.720493], [5.108516, 8.432811, 22.416016], [3.650677, 1.266142, 0.341356], [5.108545, 3.696695, 1.030035], [3.650677, 6.110966, 1.790493], [5.108574, 8.537581, 2.410206], [3.650677, 2.249351, 3.063991], [5.109274, 4.700998, 3.872035], [3.650677, 7.050968, 4.584184], [5.107885, 0.752367, 5.135628], [5.104626, 6.565581, 16.988973], [3.650677, 2.220604, 15.739453], [5.11789, 4.589094, 15.074205], [3.650677, 7.042, 14.563314], [5.105632, 0.653508, 13.84991], [3.650677, 3.093105, 13.025949], [5.152646, 5.597789, 12.415193], [3.650677, 8.035333, 11.78812], [5.110052, 1.694165, 10.965952], [3.650677, 4.133273, 10.373129], [5.117632, 6.610544, 9.744263], [3.650677, 9.026131, 8.920073], [5.10774, 2.619738, 8.177053], [3.650677, 5.099682, 7.699481], [5.110396, 7.472399, 7.016596], [3.650677, 3.145948, 5.763401], [6.56529, 8.951539, 17.626394], [8.025157, 2.648093, 18.177711], [6.568295, 5.00418, 18.873664], [8.025157, 7.449877, 19.684452], [6.567172, 1.163844, 20.35046], [8.025157, 3.591835, 20.961644], [6.567369, 6.002645, 21.720752], [8.025157, 8.431295, 22.412364], [6.567434, 1.266591, 0.342107], [8.025157, 3.696033, 1.031503], [6.566953, 6.110549, 1.789192], [8.025157, 8.536667, 2.407213], [6.565791, 2.250401, 3.065118], [8.025157, 4.701474, 3.872587], [6.565194, 7.053336, 4.578533], [8.025157, 0.755616, 5.126987], [8.025157, 6.56588, 16.976054], [6.571616, 2.217162, 15.740536], [8.025157, 4.610593, 15.027486], [6.577832, 7.056796, 14.553767], [8.025157, 0.65977, 13.851194], [6.577255, 3.102992, 13.027306], [8.025157, 5.591961, 12.446286], [6.589317, 8.006303, 11.796067], [8.025157, 1.680078, 10.974525], [6.594924, 4.150713, 10.400947], [8.025157, 6.59339, 9.771502], [6.572622, 9.028706, 8.914743], [8.025157, 2.634949, 8.192162], [6.569071, 5.100939, 7.698808], [8.025157, 7.475278, 7.005385], [6.568245, 3.144521, 5.768194]]}, "relaxed_by_dft_angstrom": {"symbols": ["Au", "Au", "Au", "Au", "Au", "Au", "Au", "Au", "Au", "Au", "Au", "Au", "Au", "Au", "Au", "Au", "Au", "Au", "Au", "Au", "Au", "Au", "Au", "Au", "Au", "Au", "Au", "Au", "Au", "Au", "Au", "Au", "Au", "Au", "Au", "Au", "Au", "Au", "Au", "Au", "Au", "Au", "Au", "Au", "Au", "Au", "Au", "Au", "Au", "Au", "Au", "Au", "Au", "Au", "Au", "Au", "Au", "Au", "Au", "Au", "Au", "Au", "Au", "Au", "Au", "Au", "Au", "Au", "Au", "Au", "Au", "Au", "Au", "Au", "Au", "Au", "Au", "Au", "Au", "Au", "Au", "Au", "Au", "Au", "Au", "Au", "Li", "Au", "Au", "Au", "Au", "Au", "Au", "Au", "Au", "Au"], "cell": [[8.748961, 0.0, 0.0], [0.0, 8.748961, 0.0], [0.0, 0.874896, 22.723757]], "positions": [[0.736063, 8.951539, 17.626394], [2.191169, 2.654668, 18.169388], [0.733058, 5.00418, 18.873664], [2.191274, 7.453043, 19.692663], [0.734181, 1.163844, 20.35046], [2.190841, 3.58918, 20.96255], [0.733984, 6.002645, 21.720752], [2.192837, 8.432811, 22.416016], [0.73392, 1.266591, 0.342107], [2.192808, 3.696695, 1.030035], [0.7344, 6.110549, 1.789192], [2.192779, 8.537581, 2.410206], [0.735562, 2.250401, 3.065118], [2.192079, 4.700998, 3.872035], [0.736159, 7.053336, 4.578533], [2.193468, 0.752367, 5.135628], [2.196727, 6.565581, 16.988973], [0.729737, 2.217162, 15.740536], [2.183463, 4.589094, 15.074205], [0.723521, 7.056796, 14.553767], [2.195721, 0.653508, 13.84991], [0.724099, 3.102992, 13.027306], [2.148707, 5.597789, 12.415193], [0.712036, 8.006303, 11.796067], [2.191301, 1.694165, 10.965952], [0.706429, 4.150713, 10.400947], [2.183721, 6.610544, 9.744263], [0.728731, 9.028706, 8.914743], [2.193613, 2.619738, 8.177053], [0.732282, 5.100939, 7.698808], [2.190957, 7.472399, 7.016596], [0.733108, 3.144521, 5.768194], [3.650677, 8.953703, 17.627488], [5.110184, 2.654668, 18.169388], [3.650677, 5.000598, 18.884866], [5.110079, 7.453043, 19.692663], [3.650677, 1.165672, 20.34827], [5.110512, 3.58918, 20.96255], [3.650677, 6.002669, 21.720493], [5.108516, 8.432811, 22.416016], [3.650677, 1.266142, 0.341356], [5.108545, 3.696695, 1.030035], [3.650677, 6.110966, 1.790493], [5.108574, 8.537581, 2.410206], [3.650677, 2.249351, 3.063991], [5.109274, 4.700998, 3.872035], [3.650677, 7.050968, 4.584184], [5.107885, 0.752367, 5.135628], [5.104626, 6.565581, 16.988973], [3.650677, 2.220604, 15.739453], [5.11789, 4.589094, 15.074205], [3.650677, 7.042, 14.563314], [5.105632, 0.653508, 13.84991], [3.650677, 3.093105, 13.025949], [5.152646, 5.597789, 12.415193], [3.650677, 8.035333, 11.78812], [5.110052, 1.694165, 10.965952], [3.650677, 4.133273, 10.373129], [5.117632, 6.610544, 9.744263], [3.650677, 9.026131, 8.920073], [5.10774, 2.619738, 8.177053], [3.650677, 5.099682, 7.699481], [5.110396, 7.472399, 7.016596], [3.650677, 3.145948, 5.763401], [6.56529, 8.951539, 17.626394], [8.025157, 2.648093, 18.177711], [6.568295, 5.00418, 18.873664], [8.025157, 7.449877, 19.684452], [6.567172, 1.163844, 20.35046], [8.025157, 3.591835, 20.961644], [6.567369, 6.002645, 21.720752], [8.025157, 8.431295, 22.412364], [6.567434, 1.266591, 0.342107], [8.025157, 3.696033, 1.031503], [6.566953, 6.110549, 1.789192], [8.025157, 8.536667, 2.407213], [6.565791, 2.250401, 3.065118], [8.025157, 4.701474, 3.872587], [6.565194, 7.053336, 4.578533], [8.025157, 0.755616, 5.126987], [8.025157, 6.56588, 16.976054], [6.571616, 2.217162, 15.740536], [8.025157, 4.610593, 15.027486], [6.577832, 7.056796, 14.553767], [8.025157, 0.65977, 13.851194], [6.577255, 3.102992, 13.027306], [8.025157, 5.591961, 12.446286], [6.589317, 8.006303, 11.796067], [8.025157, 1.680078, 10.974525], [6.594924, 4.150713, 10.400947], [8.025157, 6.59339, 9.771502], [6.572622, 9.028706, 8.914743], [8.025157, 2.634949, 8.192162], [6.569071, 5.100939, 7.698808], [8.025157, 7.475278, 7.005385], [6.568245, 3.144521, 5.768194]]}}, {"cell": "Σ9(221) tilt boundary with one Li", "site": "in place of one Au, 0.0 Å from site 8, with like sites only 2.91 Å apart, 12 neighbours at 2.84–2.98 Å and the next at 4.01", "energy_from_the_grain_eV": 0.017, "k_mesh": [4, 4, 2], "energy_eV": -1250736.6532194556, "stress_GPa": [[2.1215, -0.0, -0.0], [-0.0, 1.0989, -0.054], [-0.0, -0.054, 0.4671]], "total_site_moment_bohr_magnetons": 0.0, "start_made_by": "relaxation in the learned potential PET-OMat", "start_angstrom": {"symbols": ["Au", "Au", "Au", "Au", "Au", "Au", "Au", "Au", "Au", "Au", "Au", "Au", "Au", "Au", "Au", "Au", "Au", "Au", "Au", "Au", "Au", "Au", "Au", "Au", "Au", "Au", "Au", "Au", "Au", "Au", "Au", "Au", "Au", "Au", "Au", "Au", "Au", "Au", "Au", "Au", "Au", "Au", "Au", "Au", "Au", "Au", "Au", "Au", "Au", "Au", "Au", "Au", "Au", "Au", "Au", "Au", "Au", "Au", "Au", "Au", "Au", "Au", "Au", "Au", "Au", "Au", "Au", "Au", "Au", "Au", "Au", "Au", "Au", "Au", "Au", "Au", "Au", "Au", "Au", "Au", "Au", "Au", "Au", "Au", "Au", "Au", "Au", "Li", "Au", "Au", "Au", "Au", "Au", "Au", "Au", "Au"], "cell": [[8.748961, 0.0, 0.0], [0.0, 8.748961, 0.0], [0.0, 0.874896, 22.723757]], "positions": [[0.733955, 8.967496, 17.629217], [2.192516, 2.656573, 18.190735], [0.737889, 5.014666, 18.871035], [2.192516, 7.456426, 19.690732], [0.733326, 1.166148, 20.355288], [2.192516, 3.595826, 20.965859], [0.734097, 6.002999, 21.724553], [2.192516, 8.425392, 22.42093], [0.733439, 1.261463, 0.340931], [2.192516, 3.689084, 1.032102], [0.734685, 6.094453, 1.801964], [2.192516, 8.52087, 2.409304], [0.73423, 2.234097, 3.062759], [2.192516, 4.675287, 3.887369], [0.733257, 7.025261, 4.592632], [2.192516, 0.728402, 5.123932], [2.192516, 6.587168, 16.97278], [0.737721, 2.240614, 15.747685], [2.192516, 4.614072, 15.058535], [0.723158, 7.085198, 14.561304], [2.192516, 0.669008, 13.845931], [0.738662, 3.093396, 13.029985], [2.192516, 5.62364, 12.398568], [0.690228, 8.047092, 11.775658], [2.192516, 1.682469, 10.97716], [0.736665, 4.139343, 10.368082], [2.192516, 6.624305, 9.733171], [0.726183, 9.03124, 8.921966], [2.192516, 2.623163, 8.196304], [0.744021, 5.095738, 7.671399], [2.192516, 7.477135, 7.022115], [0.730731, 3.103914, 5.775651], [3.651078, 8.967496, 17.629217], [5.111079, 2.666661, 18.169031], [3.647144, 5.014666, 18.871035], [5.107824, 7.457478, 19.695222], [3.651707, 1.166148, 20.355288], [5.108898, 3.597097, 20.955238], [3.650936, 6.002999, 21.724553], [5.109025, 8.426913, 22.421334], [3.651593, 1.261463, 0.340931], [5.109084, 3.687541, 1.031194], [3.650347, 6.094453, 1.801964], [5.108794, 8.521561, 2.409349], [3.650803, 2.234097, 3.062759], [5.108794, 4.674976, 3.883539], [3.651776, 7.025261, 4.592632], [5.111037, 0.727043, 5.126782], [5.108991, 6.584924, 16.982519], [3.647312, 2.240614, 15.747685], [5.11076, 4.600844, 15.071936], [3.661874, 7.085198, 14.561304], [5.133814, 0.659671, 13.806556], [3.646371, 3.093396, 13.029985], [5.131787, 5.647639, 12.404926], [3.694805, 8.047092, 11.775658], [5.121957, 1.663529, 10.990065], [3.648368, 4.139343, 10.368082], [5.124683, 6.616166, 9.748075], [3.658849, 9.03124, 8.921966], [5.110023, 2.634136, 8.209747], [3.641012, 5.095738, 7.671399], [5.11214, 7.469823, 7.02434], [3.654301, 3.103914, 5.775651], [6.566997, 8.962498, 17.638497], [8.022915, 2.666661, 18.169031], [6.566997, 5.019488, 18.8702], [8.026169, 7.457478, 19.695222], [6.566997, 1.1708, 20.355186], [8.025096, 3.597097, 20.955238], [6.566997, 6.002035, 21.724406], [8.024969, 8.426913, 22.421334], [6.566997, 1.262871, 0.340853], [8.024909, 3.687541, 1.031194], [6.566997, 6.095198, 1.799598], [8.0252, 8.521561, 2.409349], [6.566997, 2.234323, 3.066243], [8.0252, 4.674976, 3.883539], [6.566997, 7.023833, 4.589814], [8.022957, 0.727043, 5.126782], [8.025003, 6.584924, 16.982519], [6.566997, 2.209102, 15.735637], [8.023234, 4.600844, 15.071936], [6.566997, 7.076646, 14.532835], [8.000179, 0.659671, 13.806556], [6.566997, 3.100808, 13.031698], [8.002206, 5.647639, 12.404926], [6.566997, 8.047005, 11.763364], [8.012037, 1.663529, 10.990065], [6.566997, 4.12666, 10.376225], [8.009311, 6.616166, 9.748075], [6.566997, 9.016244, 8.949831], [8.023971, 2.634136, 8.209747], [6.566997, 5.095653, 7.687018], [8.021854, 7.469823, 7.02434], [6.566997, 3.111462, 5.780771]]}, "relaxed_by_dft_angstrom": {"symbols": ["Au", "Au", "Au", "Au", "Au", "Au", "Au", "Au", "Au", "Au", "Au", "Au", "Au", "Au", "Au", "Au", "Au", "Au", "Au", "Au", "Au", "Au", "Au", "Au", "Au", "Au", "Au", "Au", "Au", "Au", "Au", "Au", "Au", "Au", "Au", "Au", "Au", "Au", "Au", "Au", "Au", "Au", "Au", "Au", "Au", "Au", "Au", "Au", "Au", "Au", "Au", "Au", "Au", "Au", "Au", "Au", "Au", "Au", "Au", "Au", "Au", "Au", "Au", "Au", "Au", "Au", "Au", "Au", "Au", "Au", "Au", "Au", "Au", "Au", "Au", "Au", "Au", "Au", "Au", "Au", "Au", "Au", "Au", "Au", "Au", "Au", "Au", "Li", "Au", "Au", "Au", "Au", "Au", "Au", "Au", "Au"], "cell": [[8.748961, 0.0, 0.0], [0.0, 8.748961, 0.0], [0.0, 0.874896, 22.723757]], "positions": [[0.733955, 8.967496, 17.629217], [2.192516, 2.656573, 18.190735], [0.737889, 5.014666, 18.871035], [2.192516, 7.456426, 19.690732], [0.733326, 1.166148, 20.355288], [2.192516, 3.595826, 20.965859], [0.734097, 6.002999, 21.724553], [2.192516, 8.425392, 22.42093], [0.733439, 1.261463, 0.340931], [2.192516, 3.689084, 1.032102], [0.734685, 6.094453, 1.801964], [2.192516, 8.52087, 2.409304], [0.73423, 2.234097, 3.062759], [2.192516, 4.675287, 3.887369], [0.733257, 7.025261, 4.592632], [2.192516, 0.728402, 5.123932], [2.192516, 6.587168, 16.97278], [0.737721, 2.240614, 15.747685], [2.192516, 4.614072, 15.058535], [0.723158, 7.085198, 14.561304], [2.192516, 0.669008, 13.845931], [0.738662, 3.093396, 13.029985], [2.192516, 5.62364, 12.398568], [0.690228, 8.047092, 11.775658], [2.192516, 1.682469, 10.97716], [0.736665, 4.139343, 10.368082], [2.192516, 6.624305, 9.733171], [0.726183, 9.03124, 8.921966], [2.192516, 2.623163, 8.196304], [0.744021, 5.095738, 7.671399], [2.192516, 7.477135, 7.022115], [0.730731, 3.103914, 5.775651], [3.651078, 8.967496, 17.629217], [5.111079, 2.666661, 18.169031], [3.647144, 5.014666, 18.871035], [5.107824, 7.457478, 19.695222], [3.651707, 1.166148, 20.355288], [5.108898, 3.597097, 20.955238], [3.650936, 6.002999, 21.724553], [5.109025, 8.426913, 22.421334], [3.651593, 1.261463, 0.340931], [5.109084, 3.687541, 1.031194], [3.650347, 6.094453, 1.801964], [5.108794, 8.521561, 2.409349], [3.650803, 2.234097, 3.062759], [5.108794, 4.674976, 3.883539], [3.651776, 7.025261, 4.592632], [5.111037, 0.727043, 5.126782], [5.108991, 6.584924, 16.982519], [3.647312, 2.240614, 15.747685], [5.11076, 4.600844, 15.071936], [3.661874, 7.085198, 14.561304], [5.133814, 0.659671, 13.806556], [3.646371, 3.093396, 13.029985], [5.131787, 5.647639, 12.404926], [3.694805, 8.047092, 11.775658], [5.121957, 1.663529, 10.990065], [3.648368, 4.139343, 10.368082], [5.124683, 6.616166, 9.748075], [3.658849, 9.03124, 8.921966], [5.110023, 2.634136, 8.209747], [3.641012, 5.095738, 7.671399], [5.11214, 7.469823, 7.02434], [3.654301, 3.103914, 5.775651], [6.566997, 8.962498, 17.638497], [8.022915, 2.666661, 18.169031], [6.566997, 5.019488, 18.8702], [8.026169, 7.457478, 19.695222], [6.566997, 1.1708, 20.355186], [8.025096, 3.597097, 20.955238], [6.566997, 6.002035, 21.724406], [8.024969, 8.426913, 22.421334], [6.566997, 1.262871, 0.340853], [8.024909, 3.687541, 1.031194], [6.566997, 6.095198, 1.799598], [8.0252, 8.521561, 2.409349], [6.566997, 2.234323, 3.066243], [8.0252, 4.674976, 3.883539], [6.566997, 7.023833, 4.589814], [8.022957, 0.727043, 5.126782], [8.025003, 6.584924, 16.982519], [6.566997, 2.209102, 15.735637], [8.023234, 4.600844, 15.071936], [6.566997, 7.076646, 14.532835], [8.000179, 0.659671, 13.806556], [6.566997, 3.100808, 13.031698], [8.002206, 5.647639, 12.404926], [6.566997, 8.047005, 11.763364], [8.012037, 1.663529, 10.990065], [6.566997, 4.12666, 10.376225], [8.009311, 6.616166, 9.748075], [6.566997, 9.016244, 8.949831], [8.023971, 2.634136, 8.209747], [6.566997, 5.095653, 7.687018], [8.021854, 7.469823, 7.02434], [6.566997, 3.111462, 5.780771]]}}, {"cell": "Σ9(221) tilt boundary with one Li", "site": "in place of one Au, 0.0 Å from site 9, with like sites only 2.92 Å apart, 12 neighbours at 2.79–2.93 Å and the next at 4.05", "energy_from_the_grain_eV": 0.048, "k_mesh": [4, 4, 2], "energy_eV": -1250736.622257932, "stress_GPa": [[2.1232, -0.0, -0.0], [-0.0, 1.1323, -0.0033], [-0.0, -0.0033, 0.4867]], "total_site_moment_bohr_magnetons": 0.0, "start_made_by": "relaxation in the learned potential PET-OMat", "start_angstrom": {"symbols": ["Au", "Au", "Au", "Au", "Au", "Au", "Au", "Au", "Au", "Au", "Au", "Au", "Au", "Au", "Au", "Au", "Au", "Au", "Au", "Au", "Au", "Au", "Au", "Au", "Au", "Au", "Au", "Au", "Au", "Au", "Au", "Au", "Au", "Au", "Au", "Au", "Au", "Au", "Au", "Au", "Au", "Au", "Au", "Au", "Au", "Au", "Au", "Au", "Au", "Au", "Au", "Au", "Au", "Au", "Au", "Au", "Au", "Au", "Au", "Au", "Au", "Au", "Au", "Au", "Au", "Au", "Au", "Li", "Au", "Au", "Au", "Au", "Au", "Au", "Au", "Au", "Au", "Au", "Au", "Au", "Au", "Au", "Au", "Au", "Au", "Au", "Au", "Au", "Au", "Au", "Au", "Au", "Au", "Au", "Au", "Au"], "cell": [[8.748961, 0.0, 0.0], [0.0, 8.748961, 0.0], [0.0, 0.874896, 22.723757]], "positions": [[0.719537, 8.933099, 17.654863], [2.192277, 2.638998, 18.203287], [0.716687, 5.034888, 18.911417], [2.143422, 7.462425, 19.694548], [0.719274, 1.155874, 20.341802], [2.195929, 3.6146, 20.976305], [0.710483, 6.030836, 21.687363], [2.183497, 8.441241, 22.399812], [0.729786, 1.267572, 0.334774], [2.195714, 3.698412, 1.027649], [0.728981, 6.115789, 1.765635], [2.190748, 8.532946, 2.399566], [0.733665, 2.247155, 3.054072], [2.191861, 4.698593, 3.853391], [0.733633, 7.050964, 4.564512], [2.190365, 0.748244, 5.130211], [2.179993, 6.555079, 17.009304], [0.733405, 2.230318, 15.768751], [2.194115, 4.591944, 15.083113], [0.731883, 7.066863, 14.591847], [2.192141, 0.665726, 13.87891], [0.735756, 3.082308, 13.035872], [2.193387, 5.591938, 12.411101], [0.735136, 8.033743, 11.798016], [2.193365, 1.661903, 10.967257], [0.733966, 4.104873, 10.365151], [2.193026, 6.610499, 9.735112], [0.733853, 9.027324, 8.894115], [2.192297, 2.62502, 8.171541], [0.734548, 5.096959, 7.6906], [2.191542, 7.463281, 7.000841], [0.734891, 3.146132, 5.752009], [3.650676, 8.930965, 17.647285], [5.109076, 2.638998, 18.203287], [3.650676, 5.00876, 18.89368], [5.157931, 7.462425, 19.694548], [3.650676, 1.173287, 20.349351], [5.105424, 3.6146, 20.976305], [3.650676, 6.029347, 21.713501], [5.117856, 8.441241, 22.399812], [3.650676, 1.266881, 0.337849], [5.105639, 3.698412, 1.027649], [3.650676, 6.112673, 1.772514], [5.110605, 8.532946, 2.399566], [3.650676, 2.23502, 3.064865], [5.109492, 4.698593, 3.853391], [3.650676, 7.046726, 4.568779], [5.110988, 0.748244, 5.130211], [5.12136, 6.555079, 17.009304], [3.650676, 2.223255, 15.77502], [5.107238, 4.591944, 15.083113], [3.650676, 7.06778, 14.60439], [5.109212, 0.665726, 13.87891], [3.650676, 3.079906, 13.036583], [5.107966, 5.591938, 12.411101], [3.650676, 8.032747, 11.803397], [5.107988, 1.661903, 10.967257], [3.650676, 4.102821, 10.363547], [5.108327, 6.610499, 9.735112], [3.650676, 9.027307, 8.892225], [5.109056, 2.62502, 8.171541], [3.650676, 5.098498, 7.690599], [5.109811, 7.463281, 7.000841], [3.650676, 3.145322, 5.753837], [6.581816, 8.933099, 17.654863], [8.025157, 2.659215, 18.192952], [6.584665, 5.034888, 18.911417], [8.025157, 7.470714, 19.676525], [6.582079, 1.155874, 20.341802], [8.025157, 3.599058, 20.969447], [6.590869, 6.030836, 21.687363], [8.025157, 8.432089, 22.36415], [6.571567, 1.267572, 0.334774], [8.025157, 3.705559, 1.017713], [6.572372, 6.115789, 1.765635], [8.025157, 8.541026, 2.411433], [6.567687, 2.247155, 3.054072], [8.025157, 4.700212, 3.853133], [6.56772, 7.050964, 4.564512], [8.025157, 0.753779, 5.141146], [8.025157, 6.574497, 17.032564], [6.567948, 2.230318, 15.768751], [8.025157, 4.595254, 15.08978], [6.56947, 7.066863, 14.591847], [8.025157, 0.667797, 13.871685], [6.565597, 3.082308, 13.035872], [8.025157, 5.591625, 12.416488], [6.566217, 8.033743, 11.798016], [8.025157, 1.66455, 10.967685], [6.567387, 4.104873, 10.365151], [8.025157, 6.609233, 9.737234], [6.5675, 9.027324, 8.894115], [8.025157, 2.624575, 8.17111], [6.566805, 5.096959, 7.6906], [8.025157, 7.460123, 7.00166], [6.566462, 3.146132, 5.752009]]}, "relaxed_by_dft_angstrom": {"symbols": ["Au", "Au", "Au", "Au", "Au", "Au", "Au", "Au", "Au", "Au", "Au", "Au", "Au", "Au", "Au", "Au", "Au", "Au", "Au", "Au", "Au", "Au", "Au", "Au", "Au", "Au", "Au", "Au", "Au", "Au", "Au", "Au", "Au", "Au", "Au", "Au", "Au", "Au", "Au", "Au", "Au", "Au", "Au", "Au", "Au", "Au", "Au", "Au", "Au", "Au", "Au", "Au", "Au", "Au", "Au", "Au", "Au", "Au", "Au", "Au", "Au", "Au", "Au", "Au", "Au", "Au", "Au", "Li", "Au", "Au", "Au", "Au", "Au", "Au", "Au", "Au", "Au", "Au", "Au", "Au", "Au", "Au", "Au", "Au", "Au", "Au", "Au", "Au", "Au", "Au", "Au", "Au", "Au", "Au", "Au", "Au"], "cell": [[8.748961, 0.0, 0.0], [0.0, 8.748961, 0.0], [0.0, 0.874896, 22.723757]], "positions": [[0.719537, 8.933099, 17.654863], [2.192277, 2.638998, 18.203287], [0.716687, 5.034888, 18.911417], [2.143422, 7.462425, 19.694548], [0.719274, 1.155874, 20.341802], [2.195929, 3.6146, 20.976305], [0.710483, 6.030836, 21.687363], [2.183497, 8.441241, 22.399812], [0.729786, 1.267572, 0.334774], [2.195714, 3.698412, 1.027649], [0.728981, 6.115789, 1.765635], [2.190748, 8.532946, 2.399566], [0.733665, 2.247155, 3.054072], [2.191861, 4.698593, 3.853391], [0.733633, 7.050964, 4.564512], [2.190365, 0.748244, 5.130211], [2.179993, 6.555079, 17.009304], [0.733405, 2.230318, 15.768751], [2.194115, 4.591944, 15.083113], [0.731883, 7.066863, 14.591847], [2.192141, 0.665726, 13.87891], [0.735756, 3.082308, 13.035872], [2.193387, 5.591938, 12.411101], [0.735136, 8.033743, 11.798016], [2.193365, 1.661903, 10.967257], [0.733966, 4.104873, 10.365151], [2.193026, 6.610499, 9.735112], [0.733853, 9.027324, 8.894115], [2.192297, 2.62502, 8.171541], [0.734548, 5.096959, 7.6906], [2.191542, 7.463281, 7.000841], [0.734891, 3.146132, 5.752009], [3.650676, 8.930965, 17.647285], [5.109076, 2.638998, 18.203287], [3.650676, 5.00876, 18.89368], [5.157931, 7.462425, 19.694548], [3.650676, 1.173287, 20.349351], [5.105424, 3.6146, 20.976305], [3.650676, 6.029347, 21.713501], [5.117856, 8.441241, 22.399812], [3.650676, 1.266881, 0.337849], [5.105639, 3.698412, 1.027649], [3.650676, 6.112673, 1.772514], [5.110605, 8.532946, 2.399566], [3.650676, 2.23502, 3.064865], [5.109492, 4.698593, 3.853391], [3.650676, 7.046726, 4.568779], [5.110988, 0.748244, 5.130211], [5.12136, 6.555079, 17.009304], [3.650676, 2.223255, 15.77502], [5.107238, 4.591944, 15.083113], [3.650676, 7.06778, 14.60439], [5.109212, 0.665726, 13.87891], [3.650676, 3.079906, 13.036583], [5.107966, 5.591938, 12.411101], [3.650676, 8.032747, 11.803397], [5.107988, 1.661903, 10.967257], [3.650676, 4.102821, 10.363547], [5.108327, 6.610499, 9.735112], [3.650676, 9.027307, 8.892225], [5.109056, 2.62502, 8.171541], [3.650676, 5.098498, 7.690599], [5.109811, 7.463281, 7.000841], [3.650676, 3.145322, 5.753837], [6.581816, 8.933099, 17.654863], [8.025157, 2.659215, 18.192952], [6.584665, 5.034888, 18.911417], [8.025157, 7.470714, 19.676525], [6.582079, 1.155874, 20.341802], [8.025157, 3.599058, 20.969447], [6.590869, 6.030836, 21.687363], [8.025157, 8.432089, 22.36415], [6.571567, 1.267572, 0.334774], [8.025157, 3.705559, 1.017713], [6.572372, 6.115789, 1.765635], [8.025157, 8.541026, 2.411433], [6.567687, 2.247155, 3.054072], [8.025157, 4.700212, 3.853133], [6.56772, 7.050964, 4.564512], [8.025157, 0.753779, 5.141146], [8.025157, 6.574497, 17.032564], [6.567948, 2.230318, 15.768751], [8.025157, 4.595254, 15.08978], [6.56947, 7.066863, 14.591847], [8.025157, 0.667797, 13.871685], [6.565597, 3.082308, 13.035872], [8.025157, 5.591625, 12.416488], [6.566217, 8.033743, 11.798016], [8.025157, 1.66455, 10.967685], [6.567387, 4.104873, 10.365151], [8.025157, 6.609233, 9.737234], [6.5675, 9.027324, 8.894115], [8.025157, 2.624575, 8.17111], [6.566805, 5.096959, 7.6906], [8.025157, 7.460123, 7.00166], [6.566462, 3.146132, 5.752009]]}}, {"cell": "Σ9(221) tilt boundary with one Li", "site": "interstitial, with like sites only 2.91 Å apart, 8 neighbours at 2.40–2.65 Å and the next at 3.58", "energy_from_the_grain_eV": 0.443, "k_mesh": [4, 4, 2], "energy_eV": -1263899.6974372093, "stress_GPa": [[1.3525, -0.0, -0.0], [-0.0, 0.1899, 0.0282], [-0.0, 0.0282, -0.8346]], "total_site_moment_bohr_magnetons": 0.0, "start_made_by": "relaxation in the learned potential PET-OMat", "start_angstrom": {"symbols": ["Au", "Au", "Au", "Au", "Au", "Au", "Au", "Au", "Au", "Au", "Au", "Au", "Au", "Au", "Au", "Au", "Au", "Au", "Au", "Au", "Au", "Au", "Au", "Au", "Au", "Au", "Au", "Au", "Au", "Au", "Au", "Au", "Au", "Au", "Au", "Au", "Au", "Au", "Au", "Au", "Au", "Au", "Au", "Au", "Au", "Au", "Au", "Au", "Au", "Au", "Au", "Au", "Au", "Au", "Au", "Au", "Au", "Au", "Au", "Au", "Au", "Au", "Au", "Au", "Au", "Au", "Au", "Au", "Au", "Au", "Au", "Au", "Au", "Au", "Au", "Au", "Au", "Au", "Au", "Au", "Au", "Au", "Au", "Au", "Au", "Au", "Au", "Au", "Au", "Au", "Au", "Au", "Au", "Au", "Au", "Au", "Li"], "cell": [[8.748961, 0.0, 0.0], [0.0, 8.748961, 0.0], [0.0, 0.874896, 22.723757]], "positions": [[0.733886, 8.948249, 17.633351], [2.190007, 2.647064, 18.189254], [0.733886, 5.000612, 18.889309], [2.185637, 7.455013, 19.69223], [0.733886, 1.174444, 20.351931], [2.189777, 3.59639, 20.967433], [0.733886, 6.010225, 21.732076], [2.179196, 8.449526, 22.403883], [0.733886, 1.288911, 0.348975], [2.195826, 3.703757, 1.032349], [0.733886, 6.115746, 1.799029], [2.175189, 8.553322, 2.413844], [0.733886, 2.280844, 3.076231], [2.216414, 4.724464, 3.873212], [0.733886, 7.055485, 4.583918], [2.174449, 0.767819, 5.161532], [2.189003, 6.560119, 17.001618], [0.733886, 2.222783, 15.764175], [2.191475, 4.586826, 15.093341], [0.733886, 7.059866, 14.593782], [2.19121, 0.659592, 13.884653], [0.733886, 3.082686, 13.043989], [2.188639, 5.596917, 12.427974], [0.733886, 8.048058, 11.818178], [2.178406, 1.66484, 10.975743], [0.733886, 4.112771, 10.376885], [2.179154, 6.642637, 9.768978], [0.733886, 9.019297, 8.862304], [2.178439, 2.612473, 8.168162], [0.733886, 5.114121, 7.715627], [2.217859, 7.445877, 6.991405], [0.733886, 3.188394, 5.75617], [3.649528, 8.943001, 17.629597], [5.108367, 2.650352, 18.177503], [3.646157, 5.000429, 18.874584], [5.108367, 7.450823, 19.684016], [3.646244, 1.165209, 20.334713], [5.108367, 3.581213, 20.930499], [3.639519, 6.008078, 21.693292], [5.108367, 8.437158, 22.380615], [3.635397, 1.248008, 0.321217], [5.108367, 3.639593, 0.911305], [3.62623, 6.135164, 1.716499], [5.108367, 8.536268, 2.372188], [3.627139, 2.211982, 3.045059], [5.108367, 4.605765, 3.565373], [3.657849, 7.096539, 4.511852], [5.108367, 0.776256, 5.110839], [5.108367, 6.560983, 16.998109], [3.648087, 2.218658, 15.768465], [5.108367, 4.585764, 15.095631], [3.648156, 7.058904, 14.593521], [5.108367, 0.653708, 13.887013], [3.648309, 3.06903, 13.065926], [5.108367, 5.60357, 12.434909], [3.648788, 8.040722, 11.811619], [5.108367, 1.657395, 10.990741], [3.650562, 4.084888, 10.438984], [5.108367, 6.627247, 9.762957], [3.636076, 9.051838, 8.92464], [5.108367, 2.635244, 8.185823], [3.596679, 5.085593, 7.833201], [5.108367, 7.571101, 7.050036], [3.651387, 3.154643, 5.759744], [6.567205, 8.943001, 17.629597], [8.026727, 2.647064, 18.189254], [6.570576, 5.000429, 18.874584], [8.031096, 7.455013, 19.69223], [6.570489, 1.165209, 20.334713], [8.026956, 3.59639, 20.967433], [6.577214, 6.008078, 21.693292], [8.037538, 8.449526, 22.403883], [6.581336, 1.248008, 0.321217], [8.020907, 3.703757, 1.032349], [6.590503, 6.135164, 1.716499], [8.041545, 8.553322, 2.413844], [6.589595, 2.211982, 3.045059], [8.000319, 4.724464, 3.873212], [6.558885, 7.096539, 4.511852], [8.042284, 0.767819, 5.161532], [8.02773, 6.560119, 17.001618], [6.568646, 2.218658, 15.768465], [8.025259, 4.586826, 15.093341], [6.568577, 7.058904, 14.593521], [8.025523, 0.659592, 13.884653], [6.568425, 3.06903, 13.065926], [8.028095, 5.596917, 12.427974], [6.567945, 8.040722, 11.811619], [8.038327, 1.66484, 10.975743], [6.566171, 4.084888, 10.438984], [8.037579, 6.642637, 9.768978], [6.580658, 9.051838, 8.92464], [8.038294, 2.612473, 8.168162], [6.620055, 5.085593, 7.833201], [7.998874, 7.445877, 6.991405], [6.565346, 3.154643, 5.759744], [5.108367, 5.350334, 5.857691]]}, "relaxed_by_dft_angstrom": {"symbols": ["Au", "Au", "Au", "Au", "Au", "Au", "Au", "Au", "Au", "Au", "Au", "Au", "Au", "Au", "Au", "Au", "Au", "Au", "Au", "Au", "Au", "Au", "Au", "Au", "Au", "Au", "Au", "Au", "Au", "Au", "Au", "Au", "Au", "Au", "Au", "Au", "Au", "Au", "Au", "Au", "Au", "Au", "Au", "Au", "Au", "Au", "Au", "Au", "Au", "Au", "Au", "Au", "Au", "Au", "Au", "Au", "Au", "Au", "Au", "Au", "Au", "Au", "Au", "Au", "Au", "Au", "Au", "Au", "Au", "Au", "Au", "Au", "Au", "Au", "Au", "Au", "Au", "Au", "Au", "Au", "Au", "Au", "Au", "Au", "Au", "Au", "Au", "Au", "Au", "Au", "Au", "Au", "Au", "Au", "Au", "Au", "Li"], "cell": [[8.748961, 0.0, 0.0], [0.0, 8.748961, 0.0], [0.0, 0.874896, 22.723757]], "positions": [[0.733886, 8.951477, 17.632892], [2.189718, 2.647964, 18.189997], [0.733886, 5.001834, 18.886978], [2.187015, 7.452821, 19.694331], [0.733886, 1.169696, 20.350591], [2.191211, 3.594581, 20.960119], [0.733886, 6.003845, 21.727394], [2.181934, 8.441296, 22.401382], [0.733886, 1.287889, 0.334706], [2.193576, 3.706112, 1.027176], [0.733886, 6.114067, 1.797523], [2.176536, 8.556784, 2.392352], [0.733886, 2.278599, 3.065478], [2.213333, 4.720766, 3.873415], [0.733886, 7.053572, 4.577835], [2.17682, 0.759495, 5.141264], [2.188476, 6.564885, 17.004161], [0.733886, 2.229654, 15.765587], [2.192067, 4.592539, 15.094183], [0.733886, 7.066233, 14.595527], [2.19049, 0.663826, 13.887646], [0.733886, 3.088955, 13.045503], [2.186416, 5.596997, 12.428598], [0.733886, 8.047184, 11.819022], [2.180414, 1.666362, 10.98172], [0.733886, 4.107219, 10.371136], [2.179725, 6.634258, 9.766626], [0.733886, 9.01085, 8.879685], [2.177563, 2.600189, 8.169662], [0.733886, 5.108371, 7.706881], [2.21871, 7.451607, 6.991408], [0.733886, 3.169976, 5.754917], [3.649564, 8.94377, 17.630413], [5.108367, 2.646224, 18.181229], [3.647897, 4.999354, 18.8717], [5.108367, 7.448072, 19.684199], [3.646805, 1.160562, 20.337872], [5.108367, 3.581859, 20.92817], [3.642925, 6.003494, 21.695928], [5.108367, 8.435723, 22.380601], [3.639626, 1.262979, 0.314531], [5.108367, 3.659565, 0.925653], [3.630425, 6.137134, 1.725779], [5.108367, 8.550156, 2.358998], [3.629586, 2.224447, 3.043782], [5.108367, 4.614521, 3.595519], [3.656719, 7.098994, 4.509145], [5.108367, 0.776333, 5.101892], [5.108367, 6.562116, 16.997856], [3.648085, 2.223728, 15.773121], [5.108367, 4.589261, 15.092776], [3.647791, 7.063907, 14.596107], [5.108367, 0.658038, 13.89109], [3.648086, 3.070712, 13.070043], [5.108367, 5.606057, 12.436999], [3.649083, 8.038631, 11.815746], [5.108367, 1.660148, 10.995847], [3.650754, 4.087533, 10.444745], [5.108367, 6.617926, 9.756582], [3.638034, 9.043491, 8.936012], [5.108367, 2.626641, 8.188033], [3.588064, 5.07455, 7.832805], [5.108367, 7.572718, 7.045686], [3.648951, 3.151378, 5.764983], [6.56717, 8.94377, 17.630413], [8.027015, 2.647964, 18.189997], [6.568837, 4.999354, 18.8717], [8.029718, 7.452821, 19.694331], [6.569928, 1.160562, 20.337872], [8.025523, 3.594581, 20.960119], [6.573808, 6.003494, 21.695928], [8.034799, 8.441296, 22.401382], [6.577107, 1.262979, 0.314531], [8.023157, 3.706112, 1.027176], [6.586308, 6.137134, 1.725779], [8.040197, 8.556784, 2.392352], [6.587147, 2.224447, 3.043782], [8.003401, 4.720766, 3.873415], [6.560014, 7.098994, 4.509145], [8.039914, 0.759495, 5.141264], [8.028257, 6.564885, 17.004161], [6.568648, 2.223728, 15.773121], [8.024666, 4.592539, 15.094183], [6.568942, 7.063907, 14.596107], [8.026244, 0.663826, 13.887646], [6.568647, 3.070712, 13.070043], [8.030318, 5.596997, 12.428598], [6.567651, 8.038631, 11.815746], [8.03632, 1.666362, 10.98172], [6.56598, 4.087533, 10.444745], [8.037009, 6.634258, 9.766626], [6.5787, 9.043491, 8.936012], [8.03917, 2.600189, 8.169662], [6.62867, 5.07455, 7.832805], [7.998024, 7.451607, 6.991408], [6.567782, 3.151378, 5.764983], [5.108367, 5.358842, 5.871934]]}}, {"cell": "clean Σ11(113) tilt boundary", "k_mesh": [4, 4, 2], "energy_eV": -1263695.1050534805, "stress_GPa": [[1.6013, 0.0228, -0.0602], [0.0228, 1.009, -0.0839], [-0.0602, -0.0839, 0.1366]], "total_site_moment_bohr_magnetons": 0.0, "start_made_by": "relaxation in the learned potential PET-OMat", "start_angstrom": {"symbols": ["Au", "Au", "Au", "Au", "Au", "Au", "Au", "Au", "Au", "Au", "Au", "Au", "Au", "Au", "Au", "Au", "Au", "Au", "Au", "Au", "Au", "Au", "Au", "Au", "Au", "Au", "Au", "Au", "Au", "Au", "Au", "Au", "Au", "Au", "Au", "Au", "Au", "Au", "Au", "Au", "Au", "Au", "Au", "Au", "Au", "Au", "Au", "Au", "Au", "Au", "Au", "Au", "Au", "Au", "Au", "Au", "Au", "Au", "Au", "Au", "Au", "Au", "Au", "Au", "Au", "Au", "Au", "Au", "Au", "Au", "Au", "Au", "Au", "Au", "Au", "Au", "Au", "Au", "Au", "Au", "Au", "Au", "Au", "Au", "Au", "Au", "Au", "Au", "Au", "Au", "Au", "Au", "Au", "Au", "Au", "Au"], "cell": [[8.748961, 0.0, -0.0], [0.0, 9.672341, 0.0], [-1.45816, 0.322411, 20.203903]], "positions": [[1.474496, 0.889188, 15.903014], [1.472455, 3.501271, 17.052538], [0.012107, 1.27836, 18.371809], [0.009896, 3.880504, 19.562474], [2.925532, 1.340649, 0.649553], [2.923322, 3.942793, 1.840217], [1.462973, 1.719882, 3.159488], [1.460933, 4.331966, 4.309012], [0.013176, 3.117841, 14.535569], [1.46879, 0.89803, 13.159774], [1.469209, 3.515287, 12.022887], [0.009664, 1.307419, 10.686783], [2.925765, 3.913735, 9.525243], [1.46622, 1.705866, 8.18914], [1.466639, 4.323123, 7.052253], [2.922253, 2.103312, 5.676458], [2.932656, 5.725358, 15.903014], [2.930615, 8.337442, 17.052538], [1.470267, 6.114531, 18.371809], [1.468057, 8.716675, 19.562474], [4.383692, 6.17682, 0.649553], [4.381482, 8.778964, 1.840217], [2.921134, 6.556053, 3.159488], [2.919093, 9.168136, 4.309012], [1.471336, 7.954012, 14.535569], [2.92695, 5.734201, 13.159774], [2.927369, 8.351458, 12.022887], [1.467824, 6.143589, 10.686783], [4.383925, 8.749905, 9.525243], [2.92438, 6.542037, 8.18914], [2.924799, 9.159294, 7.052253], [4.380413, 6.939483, 5.676458], [4.390816, 0.889188, 15.903014], [4.388776, 3.501271, 17.052538], [2.928428, 1.27836, 18.371809], [2.926217, 3.880504, 19.562474], [5.841853, 1.340649, 0.649553], [5.839642, 3.942793, 1.840217], [4.379294, 1.719882, 3.159488], [4.377253, 4.331966, 4.309012], [2.929496, 3.117841, 14.535569], [4.38511, 0.89803, 13.159774], [4.385529, 3.515287, 12.022887], [2.925984, 1.307419, 10.686783], [5.842086, 3.913735, 9.525243], [4.382541, 1.705866, 8.18914], [4.382959, 4.323123, 7.052253], [5.838574, 2.103312, 5.676458], [5.848977, 5.725358, 15.903014], [5.846936, 8.337442, 17.052538], [4.386588, 6.114531, 18.371809], [4.384377, 8.716675, 19.562474], [7.300013, 6.17682, 0.649553], [7.297802, 8.778964, 1.840217], [5.837454, 6.556053, 3.159488], [5.835413, 9.168136, 4.309012], [4.387656, 7.954012, 14.535569], [5.84327, 5.734201, 13.159774], [5.843689, 8.351458, 12.022887], [4.384144, 6.143589, 10.686783], [7.300246, 8.749905, 9.525243], [5.840701, 6.542037, 8.18914], [5.84112, 9.159294, 7.052253], [7.296734, 6.939483, 5.676458], [7.307137, 0.889188, 15.903014], [7.305096, 3.501271, 17.052538], [5.844748, 1.27836, 18.371809], [5.842537, 3.880504, 19.562474], [0.009212, 1.340649, 0.649553], [0.007001, 3.942793, 1.840217], [7.295614, 1.719882, 3.159488], [7.293574, 4.331966, 4.309012], [5.845817, 3.117841, 14.535569], [7.301431, 0.89803, 13.159774], [7.30185, 3.515287, 12.022887], [5.842305, 1.307419, 10.686783], [0.009445, 3.913735, 9.525243], [7.298861, 1.705866, 8.18914], [7.29928, 4.323123, 7.052253], [0.005933, 2.103312, 5.676458], [0.016336, 5.725358, 15.903014], [0.014295, 8.337442, 17.052538], [7.302908, 6.114531, 18.371809], [7.300698, 8.716675, 19.562474], [1.467372, 6.17682, 0.649553], [1.465161, 8.778964, 1.840217], [0.004813, 6.556053, 3.159488], [0.002772, 9.168136, 4.309012], [7.303977, 7.954012, 14.535569], [0.010629, 5.734201, 13.159774], [0.011048, 8.351458, 12.022887], [7.300465, 6.143589, 10.686783], [1.467605, 8.749905, 9.525243], [0.00806, 6.542037, 8.18914], [0.008479, 9.159294, 7.052253], [1.464093, 6.939483, 5.676458]]}, "relaxed_by_dft_angstrom": {"symbols": ["Au", "Au", "Au", "Au", "Au", "Au", "Au", "Au", "Au", "Au", "Au", "Au", "Au", "Au", "Au", "Au", "Au", "Au", "Au", "Au", "Au", "Au", "Au", "Au", "Au", "Au", "Au", "Au", "Au", "Au", "Au", "Au", "Au", "Au", "Au", "Au", "Au", "Au", "Au", "Au", "Au", "Au", "Au", "Au", "Au", "Au", "Au", "Au", "Au", "Au", "Au", "Au", "Au", "Au", "Au", "Au", "Au", "Au", "Au", "Au", "Au", "Au", "Au", "Au", "Au", "Au", "Au", "Au", "Au", "Au", "Au", "Au", "Au", "Au", "Au", "Au", "Au", "Au", "Au", "Au", "Au", "Au", "Au", "Au", "Au", "Au", "Au", "Au", "Au", "Au", "Au", "Au", "Au", "Au", "Au", "Au"], "cell": [[8.748961, 0.0, 0.0], [0.0, 9.672341, 0.0], [-1.45816, 0.322411, 20.203903]], "positions": [[1.462733, 0.82337, 15.901835], [1.465332, 3.448402, 17.048125], [0.008065, 1.247848, 18.374719], [0.009498, 3.867455, 19.557189], [2.92593, 1.353698, 0.654838], [2.927363, 3.973306, 1.837307], [1.470097, 1.772751, 3.163901], [1.472696, 4.397784, 4.310191], [0.010022, 3.039723, 14.536268], [1.473554, 0.843399, 13.15572], [1.470501, 3.47619, 12.028495], [0.010741, 1.298794, 10.679949], [2.924688, 3.92236, 9.532078], [1.464928, 1.744964, 8.183531], [1.461875, 4.377754, 7.056307], [2.925407, 2.181431, 5.675758], [2.920893, 5.65954, 15.901835], [2.923492, 8.284573, 17.048125], [1.466226, 6.084018, 18.374719], [1.467659, 8.703626, 19.557189], [4.384091, 6.189869, 0.654838], [4.385524, 8.809476, 1.837307], [2.928257, 6.608922, 3.163901], [2.930856, 9.233954, 4.310191], [1.468182, 7.875893, 14.536268], [2.931714, 5.67957, 13.15572], [2.928662, 8.31236, 12.028495], [1.468901, 6.134964, 10.679949], [4.382848, 8.75853, 9.532078], [2.923088, 6.581134, 8.183531], [2.920035, 9.213925, 7.056307], [4.383567, 7.017601, 5.675758], [4.379053, 0.82337, 15.901835], [4.381652, 3.448402, 17.048125], [2.924386, 1.247848, 18.374719], [2.925819, 3.867455, 19.557189], [5.842251, 1.353698, 0.654838], [5.843684, 3.973306, 1.837307], [4.386417, 1.772751, 3.163901], [4.389017, 4.397784, 4.310191], [2.926343, 3.039723, 14.536268], [4.389874, 0.843399, 13.15572], [4.386822, 3.47619, 12.028495], [2.927061, 1.298794, 10.679949], [5.841008, 3.92236, 9.532078], [4.381248, 1.744964, 8.183531], [4.378195, 4.377754, 7.056307], [5.841727, 2.181431, 5.675758], [5.837213, 5.65954, 15.901835], [5.839812, 8.284573, 17.048125], [4.382546, 6.084018, 18.374719], [4.383979, 8.703626, 19.557189], [7.300411, 6.189869, 0.654838], [7.301844, 8.809476, 1.837307], [5.844578, 6.608922, 3.163901], [5.847177, 9.233954, 4.310191], [4.384503, 7.875893, 14.536268], [5.848035, 5.67957, 13.15572], [5.844982, 8.31236, 12.028495], [4.385221, 6.134964, 10.679949], [7.299168, 8.75853, 9.532078], [5.839408, 6.581134, 8.183531], [5.836355, 9.213925, 7.056307], [7.299887, 7.017601, 5.675758], [7.295373, 0.82337, 15.901835], [7.297973, 3.448402, 17.048125], [5.840706, 1.247848, 18.374719], [5.842139, 3.867455, 19.557189], [0.00961, 1.353698, 0.654838], [0.011043, 3.973306, 1.837307], [7.302738, 1.772751, 3.163901], [7.305337, 4.397784, 4.310191], [5.842663, 3.039723, 14.536268], [7.306195, 0.843399, 13.15572], [7.303142, 3.47619, 12.028495], [5.843382, 1.298794, 10.679949], [0.008368, 3.92236, 9.532078], [7.297568, 1.744964, 8.183531], [7.294516, 4.377754, 7.056307], [0.009086, 2.181431, 5.675758], [0.004572, 5.65954, 15.901835], [0.007172, 8.284573, 17.048125], [7.298866, 6.084018, 18.374719], [7.300299, 8.703626, 19.557189], [1.46777, 6.189869, 0.654838], [1.469203, 8.809476, 1.837307], [0.011937, 6.608922, 3.163901], [0.014536, 9.233954, 4.310191], [7.300823, 7.875893, 14.536268], [0.015394, 5.67957, 13.15572], [0.012341, 8.31236, 12.028495], [7.301542, 6.134964, 10.679949], [1.466528, 8.75853, 9.532078], [0.006767, 6.581134, 8.183531], [0.003715, 9.213925, 7.056307], [1.467247, 7.017601, 5.675758]]}}, {"cell": "Σ11(113) tilt boundary with one Li", "site": "in place of one Au, 0.0 Å from site 4, with like sites only 2.86 Å apart, 12 neighbours at 2.82–2.95 Å and the next at 4.01", "energy_from_the_grain_eV": -0.012, "k_mesh": [4, 4, 2], "energy_eV": -1250738.13738443, "stress_GPa": [[1.8991, 0.0236, -0.0634], [0.0236, 1.3137, -0.073], [-0.0634, -0.073, 0.5375]], "total_site_moment_bohr_magnetons": 0.0, "start_made_by": "relaxation in the learned potential PET-OMat", "start_angstrom": {"symbols": ["Au", "Au", "Au", "Au", "Au", "Au", "Au", "Au", "Au", "Au", "Au", "Au", "Li", "Au", "Au", "Au", "Au", "Au", "Au", "Au", "Au", "Au", "Au", "Au", "Au", "Au", "Au", "Au", "Au", "Au", "Au", "Au", "Au", "Au", "Au", "Au", "Au", "Au", "Au", "Au", "Au", "Au", "Au", "Au", "Au", "Au", "Au", "Au", "Au", "Au", "Au", "Au", "Au", "Au", "Au", "Au", "Au", "Au", "Au", "Au", "Au", "Au", "Au", "Au", "Au", "Au", "Au", "Au", "Au", "Au", "Au", "Au", "Au", "Au", "Au", "Au", "Au", "Au", "Au", "Au", "Au", "Au", "Au", "Au", "Au", "Au", "Au", "Au", "Au", "Au", "Au", "Au", "Au", "Au", "Au", "Au"], "cell": [[8.748961, 0.0, 0.0], [0.0, 9.672341, 0.0], [-1.45816, 0.322411, 20.203903]], "positions": [[1.465257, 0.809217, 15.89642], [1.465199, 3.439017, 17.047224], [0.011191, 1.245161, 18.378422], [0.009615, 3.871143, 19.56409], [2.924455, 1.363717, 0.663469], [2.927897, 3.988744, 1.840394], [1.466638, 1.795888, 3.180033], [1.472665, 4.426734, 4.31743], [0.006388, 3.026834, 14.542614], [1.479294, 0.839704, 13.145634], [1.490017, 3.470547, 11.987139], [0.019578, 1.301064, 10.677749], [2.928232, 3.935456, 9.515175], [1.485693, 1.780409, 8.20064], [1.476811, 4.398237, 7.089144], [2.9256, 2.229526, 5.691355], [2.91737, 5.64736, 15.892358], [2.926206, 8.274683, 17.045329], [1.468031, 6.081473, 18.373613], [1.470117, 8.708112, 19.561209], [4.384626, 6.20043, 0.659649], [4.382401, 8.8255, 1.848974], [2.928534, 6.633795, 3.172571], [2.923422, 9.262553, 4.328111], [1.468655, 7.859668, 14.528668], [2.935045, 5.647205, 13.144823], [2.930883, 8.289936, 12.031795], [1.493317, 6.09837, 10.662509], [4.379097, 8.765727, 9.552072], [2.926248, 6.5776, 8.202917], [2.927918, 9.247471, 7.072499], [4.381617, 7.042418, 5.692952], [4.383226, 0.808831, 15.896931], [4.378636, 3.438399, 17.045337], [2.925796, 1.244336, 18.374688], [2.926606, 3.870011, 19.559203], [5.839564, 1.361687, 0.663933], [5.843915, 3.986382, 1.846792], [4.382403, 1.79592, 3.17969], [4.38858, 4.427124, 4.318827], [2.924298, 3.02025, 14.525504], [4.383241, 0.840583, 13.145581], [4.371513, 3.471455, 11.986428], [2.930878, 1.359576, 10.658667], [5.796257, 3.919164, 9.530118], [4.369681, 1.780533, 8.201254], [4.36806, 4.398384, 7.090536], [5.8386, 2.199242, 5.695264], [5.833043, 5.645238, 15.895417], [5.840741, 8.2722, 17.049834], [4.381691, 6.082339, 18.373363], [4.385795, 8.707066, 19.564138], [7.300656, 6.199032, 0.660243], [7.299755, 8.822185, 1.852367], [5.845455, 6.628639, 3.175064], [5.839264, 9.252816, 4.32878], [4.385763, 7.860865, 14.528819], [5.847888, 5.661572, 13.144445], [5.851244, 8.311696, 12.03846], [4.367074, 6.099303, 10.662182], [7.304194, 8.753432, 9.549509], [5.838154, 6.58556, 8.199489], [5.845727, 9.218757, 7.075798], [7.301566, 7.016911, 5.690245], [7.298194, 0.806991, 15.905903], [7.295895, 3.439523, 17.061089], [5.841366, 1.243978, 18.379152], [5.839253, 3.870718, 19.563526], [0.007642, 1.362272, 0.66544], [0.008899, 3.987156, 1.846878], [7.298906, 1.788067, 3.180564], [7.30457, 4.41159, 4.324525], [5.84294, 3.027491, 14.541062], [7.305981, 0.855153, 13.15917], [7.305479, 3.473282, 12.014215], [5.842653, 1.30171, 10.678193], [0.059091, 3.918203, 9.529281], [7.302241, 1.753819, 8.193214], [7.296303, 4.384143, 7.077888], [0.011948, 2.200236, 5.695484], [0.001379, 5.645455, 15.895633], [0.010922, 8.272978, 17.048871], [7.299247, 6.082566, 18.374185], [7.301737, 8.707439, 19.564814], [1.468524, 6.201268, 0.658603], [1.468017, 8.825626, 1.849793], [0.011808, 6.628713, 3.174982], [0.007519, 9.252472, 4.32969], [7.301318, 7.860537, 14.534945], [0.021714, 5.660763, 13.145188], [0.010788, 8.311113, 12.038474], [7.305576, 6.117702, 10.680704], [1.481368, 8.765026, 9.552363], [0.015953, 6.585216, 8.199234], [0.009539, 9.218879, 7.076594], [1.472234, 7.042327, 5.692504]]}, "relaxed_by_dft_angstrom": {"symbols": ["Au", "Au", "Au", "Au", "Au", "Au", "Au", "Au", "Au", "Au", "Au", "Au", "Li", "Au", "Au", "Au", "Au", "Au", "Au", "Au", "Au", "Au", "Au", "Au", "Au", "Au", "Au", "Au", "Au", "Au", "Au", "Au", "Au", "Au", "Au", "Au", "Au", "Au", "Au", "Au", "Au", "Au", "Au", "Au", "Au", "Au", "Au", "Au", "Au", "Au", "Au", "Au", "Au", "Au", "Au", "Au", "Au", "Au", "Au", "Au", "Au", "Au", "Au", "Au", "Au", "Au", "Au", "Au", "Au", "Au", "Au", "Au", "Au", "Au", "Au", "Au", "Au", "Au", "Au", "Au", "Au", "Au", "Au", "Au", "Au", "Au", "Au", "Au", "Au", "Au", "Au", "Au", "Au", "Au", "Au", "Au"], "cell": [[8.748961, 0.0, 0.0], [0.0, 9.672341, 0.0], [-1.45816, 0.322411, 20.203903]], "positions": [[1.465257, 0.809217, 15.89642], [1.465199, 3.439017, 17.047224], [0.011191, 1.245161, 18.378422], [0.009615, 3.871143, 19.56409], [2.924455, 1.363717, 0.663469], [2.927897, 3.988744, 1.840394], [1.466638, 1.795888, 3.180033], [1.472665, 4.426734, 4.31743], [0.006388, 3.026834, 14.542614], [1.479294, 0.839704, 13.145634], [1.490017, 3.470547, 11.987139], [0.019578, 1.301064, 10.677749], [2.928232, 3.935456, 9.515175], [1.485693, 1.780409, 8.20064], [1.476811, 4.398237, 7.089144], [2.9256, 2.229526, 5.691355], [2.91737, 5.64736, 15.892358], [2.926206, 8.274683, 17.045329], [1.468031, 6.081473, 18.373613], [1.470117, 8.708112, 19.561209], [4.384626, 6.20043, 0.659649], [4.382401, 8.8255, 1.848974], [2.928534, 6.633795, 3.172571], [2.923422, 9.262553, 4.328111], [1.468655, 7.859668, 14.528668], [2.935045, 5.647205, 13.144823], [2.930883, 8.289936, 12.031795], [1.493317, 6.09837, 10.662509], [4.379097, 8.765727, 9.552072], [2.926248, 6.5776, 8.202917], [2.927918, 9.247471, 7.072499], [4.381617, 7.042418, 5.692952], [4.383226, 0.808831, 15.896931], [4.378636, 3.438399, 17.045337], [2.925796, 1.244336, 18.374688], [2.926606, 3.870011, 19.559203], [5.839564, 1.361687, 0.663933], [5.843915, 3.986382, 1.846792], [4.382403, 1.79592, 3.17969], [4.38858, 4.427124, 4.318827], [2.924298, 3.02025, 14.525504], [4.383241, 0.840583, 13.145581], [4.371513, 3.471455, 11.986428], [2.930878, 1.359576, 10.658667], [5.796257, 3.919164, 9.530118], [4.369681, 1.780533, 8.201254], [4.36806, 4.398384, 7.090536], [5.8386, 2.199242, 5.695264], [5.833043, 5.645238, 15.895417], [5.840741, 8.2722, 17.049834], [4.381691, 6.082339, 18.373363], [4.385795, 8.707066, 19.564138], [7.300656, 6.199032, 0.660243], [7.299755, 8.822185, 1.852367], [5.845455, 6.628639, 3.175064], [5.839264, 9.252816, 4.32878], [4.385763, 7.860865, 14.528819], [5.847888, 5.661572, 13.144445], [5.851244, 8.311696, 12.03846], [4.367074, 6.099303, 10.662182], [7.304194, 8.753432, 9.549509], [5.838154, 6.58556, 8.199489], [5.845727, 9.218757, 7.075798], [7.301566, 7.016911, 5.690245], [7.298194, 0.806991, 15.905903], [7.295895, 3.439523, 17.061089], [5.841366, 1.243978, 18.379152], [5.839253, 3.870718, 19.563526], [0.007642, 1.362272, 0.66544], [0.008899, 3.987156, 1.846878], [7.298906, 1.788067, 3.180564], [7.30457, 4.41159, 4.324525], [5.84294, 3.027491, 14.541062], [7.305981, 0.855153, 13.15917], [7.305479, 3.473282, 12.014215], [5.842653, 1.30171, 10.678193], [0.059091, 3.918203, 9.529281], [7.302241, 1.753819, 8.193214], [7.296303, 4.384143, 7.077888], [0.011948, 2.200236, 5.695484], [0.001379, 5.645455, 15.895633], [0.010922, 8.272978, 17.048871], [7.299247, 6.082566, 18.374185], [7.301737, 8.707439, 19.564814], [1.468524, 6.201268, 0.658603], [1.468017, 8.825626, 1.849793], [0.011808, 6.628713, 3.174982], [0.007519, 9.252472, 4.32969], [7.301318, 7.860537, 14.534945], [0.021714, 5.660763, 13.145188], [0.010788, 8.311113, 12.038474], [7.305576, 6.117702, 10.680704], [1.481368, 8.765026, 9.552363], [0.015953, 6.585216, 8.199234], [0.009539, 9.218879, 7.076594], [1.472234, 7.042327, 5.692504]]}}, {"cell": "Σ11(113) tilt boundary with one Li", "site": "in place of one Au, 0.0 Å from site 1, with like sites only 2.75 Å apart, 11 neighbours at 2.68–2.98 Å and the next at 3.96", "energy_from_the_grain_eV": 0.057, "k_mesh": [4, 4, 2], "energy_eV": -1250738.0690363883, "stress_GPa": [[1.8859, 0.0202, -0.0658], [0.0202, 1.3368, -0.0863], [-0.0658, -0.0863, 0.5006]], "total_site_moment_bohr_magnetons": 0.0, "start_made_by": "relaxation in the learned potential PET-OMat", "start_angstrom": {"symbols": ["Au", "Au", "Au", "Au", "Au", "Au", "Au", "Au", "Au", "Au", "Au", "Au", "Au", "Au", "Au", "Au", "Au", "Au", "Au", "Au", "Au", "Au", "Au", "Au", "Au", "Au", "Au", "Au", "Au", "Au", "Au", "Au", "Au", "Au", "Au", "Au", "Au", "Au", "Au", "Au", "Au", "Au", "Au", "Au", "Au", "Au", "Li", "Au", "Au", "Au", "Au", "Au", "Au", "Au", "Au", "Au", "Au", "Au", "Au", "Au", "Au", "Au", "Au", "Au", "Au", "Au", "Au", "Au", "Au", "Au", "Au", "Au", "Au", "Au", "Au", "Au", "Au", "Au", "Au", "Au", "Au", "Au", "Au", "Au", "Au", "Au", "Au", "Au", "Au", "Au", "Au", "Au", "Au", "Au", "Au", "Au"], "cell": [[8.748961, 0.0, 0.0], [0.0, 9.672341, 0.0], [-1.45816, 0.322411, 20.203903]], "positions": [[1.468929, 0.814813, 15.905713], [1.467182, 3.444072, 17.059066], [0.012418, 1.244381, 18.381314], [0.005385, 3.867575, 19.562496], [2.925611, 1.358345, 0.668846], [2.931097, 3.976856, 1.851103], [1.463432, 1.786183, 3.173177], [1.486271, 4.412648, 4.320328], [0.011139, 3.028066, 14.553179], [1.473763, 0.835352, 13.155945], [1.472898, 3.471689, 12.036935], [0.013831, 1.318491, 10.686284], [2.945257, 3.927321, 9.482269], [1.473393, 1.76263, 8.183367], [1.495554, 4.391832, 7.058444], [2.937884, 2.235819, 5.701092], [2.917916, 5.652287, 15.897768], [2.92721, 8.277447, 17.051492], [1.467788, 6.082906, 18.379371], [1.471348, 8.70434, 19.567626], [4.384516, 6.193175, 0.667138], [4.383454, 8.820426, 1.853638], [2.935165, 6.612185, 3.179226], [2.922339, 9.257077, 4.320085], [1.469999, 7.866538, 14.535176], [2.937343, 5.670789, 13.145473], [2.931716, 8.303547, 12.020117], [1.476031, 6.127588, 10.668429], [4.387504, 8.743395, 9.531361], [2.946074, 6.559955, 8.157627], [2.933937, 9.234905, 7.070309], [4.383689, 7.030908, 5.687273], [4.382977, 0.814943, 15.903707], [4.380126, 3.443541, 17.051289], [2.927145, 1.245907, 18.383365], [2.926507, 3.869935, 19.569278], [5.839604, 1.357785, 0.668995], [5.83964, 3.976941, 1.851263], [4.382605, 1.806649, 3.188896], [4.388706, 4.425015, 4.410877], [2.927047, 3.031919, 14.535603], [4.389136, 0.834514, 13.153829], [4.388997, 3.464236, 12.010229], [2.936126, 1.303363, 10.673428], [5.826244, 3.927831, 9.483682], [4.38503, 1.805039, 8.166625], [4.382524, 4.399339, 7.090327], [5.828012, 2.237757, 5.700279], [5.834501, 5.652357, 15.897957], [5.84259, 8.276014, 17.053203], [4.382744, 6.083251, 18.377507], [4.385612, 8.703825, 19.56805], [7.29759, 6.190834, 0.667671], [7.299964, 8.81375, 1.851578], [5.8383, 6.612807, 3.179733], [5.842781, 9.258895, 4.318579], [4.386176, 7.86772, 14.532026], [5.848698, 5.671856, 13.144896], [5.845286, 8.303341, 12.019905], [4.387531, 6.110164, 10.658738], [7.30679, 8.772692, 9.540619], [5.820497, 6.560116, 8.158186], [5.834734, 9.235092, 7.068855], [7.294991, 7.0301, 5.691187], [7.298145, 0.812534, 15.906106], [7.293687, 3.441967, 17.048152], [5.841042, 1.243323, 18.381086], [5.843951, 3.867917, 19.560819], [0.008029, 1.355886, 0.658621], [0.010087, 3.983932, 1.851097], [7.303476, 1.786205, 3.173698], [7.291859, 4.413089, 4.320844], [5.838085, 3.032325, 14.532448], [7.303961, 0.835742, 13.156524], [7.305272, 3.472656, 12.036884], [5.841495, 1.303175, 10.67291], [0.011026, 3.93139, 9.532749], [7.297338, 1.763094, 8.181922], [7.262571, 4.392238, 7.058941], [0.009287, 2.210792, 5.682039], [0.000931, 5.652727, 15.902938], [0.010363, 8.277961, 17.053894], [7.299399, 6.08198, 18.382265], [7.302654, 8.701293, 19.568637], [1.471941, 6.191248, 0.667712], [1.468764, 8.814122, 1.851953], [0.012167, 6.618737, 3.179122], [0.007532, 9.246305, 4.327881], [7.300836, 7.866669, 14.534858], [0.018446, 5.673454, 13.152968], [0.014591, 8.305818, 12.027292], [7.300947, 6.129669, 10.667723], [1.467427, 8.771597, 9.541603], [0.009625, 6.586269, 8.188209], [0.010216, 9.230345, 7.071602], [1.471848, 7.030071, 5.690513]]}, "relaxed_by_dft_angstrom": {"symbols": ["Au", "Au", "Au", "Au", "Au", "Au", "Au", "Au", "Au", "Au", "Au", "Au", "Au", "Au", "Au", "Au", "Au", "Au", "Au", "Au", "Au", "Au", "Au", "Au", "Au", "Au", "Au", "Au", "Au", "Au", "Au", "Au", "Au", "Au", "Au", "Au", "Au", "Au", "Au", "Au", "Au", "Au", "Au", "Au", "Au", "Au", "Li", "Au", "Au", "Au", "Au", "Au", "Au", "Au", "Au", "Au", "Au", "Au", "Au", "Au", "Au", "Au", "Au", "Au", "Au", "Au", "Au", "Au", "Au", "Au", "Au", "Au", "Au", "Au", "Au", "Au", "Au", "Au", "Au", "Au", "Au", "Au", "Au", "Au", "Au", "Au", "Au", "Au", "Au", "Au", "Au", "Au", "Au", "Au", "Au", "Au"], "cell": [[8.748961, 0.0, 0.0], [0.0, 9.672341, 0.0], [-1.45816, 0.322411, 20.203903]], "positions": [[1.468929, 0.814813, 15.905713], [1.467182, 3.444072, 17.059066], [0.012418, 1.244381, 18.381314], [0.005385, 3.867575, 19.562496], [2.925611, 1.358345, 0.668846], [2.931097, 3.976856, 1.851103], [1.463432, 1.786183, 3.173177], [1.486271, 4.412648, 4.320328], [0.011139, 3.028066, 14.553179], [1.473763, 0.835352, 13.155945], [1.472898, 3.471689, 12.036935], [0.013831, 1.318491, 10.686284], [2.945257, 3.927321, 9.482269], [1.473393, 1.76263, 8.183367], [1.495554, 4.391832, 7.058444], [2.937884, 2.235819, 5.701092], [2.917916, 5.652287, 15.897768], [2.92721, 8.277447, 17.051492], [1.467788, 6.082906, 18.379371], [1.471348, 8.70434, 19.567626], [4.384516, 6.193175, 0.667138], [4.383454, 8.820426, 1.853638], [2.935165, 6.612185, 3.179226], [2.922339, 9.257077, 4.320085], [1.469999, 7.866538, 14.535176], [2.937343, 5.670789, 13.145473], [2.931716, 8.303547, 12.020117], [1.476031, 6.127588, 10.668429], [4.387504, 8.743395, 9.531361], [2.946074, 6.559955, 8.157627], [2.933937, 9.234905, 7.070309], [4.383689, 7.030908, 5.687273], [4.382977, 0.814943, 15.903707], [4.380126, 3.443541, 17.051289], [2.927145, 1.245907, 18.383365], [2.926507, 3.869935, 19.569278], [5.839604, 1.357785, 0.668995], [5.83964, 3.976941, 1.851263], [4.382605, 1.806649, 3.188896], [4.388706, 4.425015, 4.410877], [2.927047, 3.031919, 14.535603], [4.389136, 0.834514, 13.153829], [4.388997, 3.464236, 12.010229], [2.936126, 1.303363, 10.673428], [5.826244, 3.927831, 9.483682], [4.38503, 1.805039, 8.166625], [4.382524, 4.399339, 7.090327], [5.828012, 2.237757, 5.700279], [5.834501, 5.652357, 15.897957], [5.84259, 8.276014, 17.053203], [4.382744, 6.083251, 18.377507], [4.385612, 8.703825, 19.56805], [7.29759, 6.190834, 0.667671], [7.299964, 8.81375, 1.851578], [5.8383, 6.612807, 3.179733], [5.842781, 9.258895, 4.318579], [4.386176, 7.86772, 14.532026], [5.848698, 5.671856, 13.144896], [5.845286, 8.303341, 12.019905], [4.387531, 6.110164, 10.658738], [7.30679, 8.772692, 9.540619], [5.820497, 6.560116, 8.158186], [5.834734, 9.235092, 7.068855], [7.294991, 7.0301, 5.691187], [7.298145, 0.812534, 15.906106], [7.293687, 3.441967, 17.048152], [5.841042, 1.243323, 18.381086], [5.843951, 3.867917, 19.560819], [0.008029, 1.355886, 0.658621], [0.010087, 3.983932, 1.851097], [7.303476, 1.786205, 3.173698], [7.291859, 4.413089, 4.320844], [5.838085, 3.032325, 14.532448], [7.303961, 0.835742, 13.156524], [7.305272, 3.472656, 12.036884], [5.841495, 1.303175, 10.67291], [0.011026, 3.93139, 9.532749], [7.297338, 1.763094, 8.181922], [7.262571, 4.392238, 7.058941], [0.009287, 2.210792, 5.682039], [0.000931, 5.652727, 15.902938], [0.010363, 8.277961, 17.053894], [7.299399, 6.08198, 18.382265], [7.302654, 8.701293, 19.568637], [1.471941, 6.191248, 0.667712], [1.468764, 8.814122, 1.851953], [0.012167, 6.618737, 3.179122], [0.007532, 9.246305, 4.327881], [7.300836, 7.866669, 14.534858], [0.018446, 5.673454, 13.152968], [0.014591, 8.305818, 12.027292], [7.300947, 6.129669, 10.667723], [1.467427, 8.771597, 9.541603], [0.009625, 6.586269, 8.188209], [0.010216, 9.230345, 7.071602], [1.471848, 7.030071, 5.690513]]}}, {"cell": "Σ11(113) tilt boundary with one Li", "site": "in place of one Au, 0.0 Å from site 3, with like sites only 2.92 Å apart, 12 neighbours at 2.87–2.99 Å and the next at 4.13", "energy_from_the_grain_eV": 0.088, "k_mesh": [4, 4, 2], "energy_eV": -1250738.041738639, "stress_GPa": [[1.8231, 0.0194, -0.061], [0.0194, 1.1751, -0.0853], [-0.061, -0.0853, 0.3561]], "total_site_moment_bohr_magnetons": 0.0, "start_made_by": "relaxation in the learned potential PET-OMat", "start_angstrom": {"symbols": ["Au", "Au", "Au", "Au", "Au", "Au", "Au", "Au", "Au", "Au", "Au", "Au", "Au", "Au", "Au", "Au", "Au", "Au", "Au", "Au", "Au", "Au", "Au", "Au", "Au", "Au", "Au", "Au", "Au", "Au", "Au", "Li", "Au", "Au", "Au", "Au", "Au", "Au", "Au", "Au", "Au", "Au", "Au", "Au", "Au", "Au", "Au", "Au", "Au", "Au", "Au", "Au", "Au", "Au", "Au", "Au", "Au", "Au", "Au", "Au", "Au", "Au", "Au", "Au", "Au", "Au", "Au", "Au", "Au", "Au", "Au", "Au", "Au", "Au", "Au", "Au", "Au", "Au", "Au", "Au", "Au", "Au", "Au", "Au", "Au", "Au", "Au", "Au", "Au", "Au", "Au", "Au", "Au", "Au", "Au", "Au"], "cell": [[8.748961, 0.0, 0.0], [0.0, 9.672341, 0.0], [-1.45816, 0.322411, 20.203903]], "positions": [[1.465355, 0.811539, 15.905846], [1.464987, 3.435068, 17.056759], [0.010414, 1.239458, 18.383961], [0.009403, 3.86204, 19.565539], [2.924401, 1.345448, 0.668697], [2.927076, 3.977758, 1.845314], [1.467257, 1.805974, 3.170361], [1.483032, 4.442437, 4.320274], [0.00839, 3.029325, 14.542358], [1.471588, 0.836538, 13.156195], [1.472377, 3.471695, 12.032149], [0.013294, 1.303577, 10.67696], [2.926353, 3.924654, 9.534106], [1.46548, 1.77873, 8.186631], [1.470245, 4.42261, 7.056842], [2.928164, 2.198587, 5.680926], [2.916784, 5.648511, 15.905829], [2.924882, 8.272994, 17.056084], [1.469823, 6.07458, 18.384452], [1.47117, 8.695767, 19.571138], [4.385412, 6.176157, 0.668914], [4.385954, 8.791782, 1.852986], [2.9508, 6.622034, 3.205044], [2.939599, 9.239019, 4.323145], [1.467769, 7.868863, 14.540309], [2.936126, 5.672589, 13.158345], [2.929703, 8.304897, 12.025193], [1.469971, 6.136805, 10.688924], [4.385457, 8.739398, 9.527429], [2.947375, 6.594069, 8.150374], [2.934979, 9.218647, 7.053096], [4.385584, 7.040977, 5.679149], [4.380624, 0.810586, 15.905824], [4.379614, 3.436017, 17.053377], [2.926308, 1.235774, 18.384335], [2.927189, 3.854162, 19.567755], [5.843053, 1.346, 0.66826], [5.846493, 3.978165, 1.845652], [4.385991, 1.763759, 3.166326], [4.390081, 4.41029, 4.317766], [2.924894, 3.028865, 14.539478], [4.388667, 0.834358, 13.155942], [4.389206, 3.465301, 12.028981], [2.928419, 1.290092, 10.677376], [5.845379, 3.92587, 9.533877], [4.384589, 1.734726, 8.192971], [4.379265, 4.38748, 7.058212], [5.839511, 2.198754, 5.680393], [5.830788, 5.6486, 15.900793], [5.840633, 8.274375, 17.054165], [4.382566, 6.074656, 18.380133], [4.385604, 8.694977, 19.570396], [7.304159, 6.191743, 0.654805], [7.303, 8.8105, 1.85239], [5.824218, 6.622343, 3.204767], [5.833042, 9.238109, 4.32389], [4.384064, 7.867811, 14.537252], [5.849988, 5.673011, 13.154613], [5.845368, 8.305109, 12.023789], [4.386963, 6.120739, 10.67536], [7.303416, 8.75979, 9.526515], [5.818712, 6.594319, 8.151326], [5.828117, 9.219265, 7.053758], [7.254661, 7.078127, 5.679941], [7.297137, 0.812553, 15.905915], [7.295421, 3.437, 17.054117], [5.842341, 1.238787, 18.382977], [5.843362, 3.86208, 19.563827], [0.008808, 1.358539, 0.667875], [0.011786, 3.999334, 1.846534], [7.304438, 1.805168, 3.170881], [7.29824, 4.442619, 4.319874], [5.840216, 3.029679, 14.538407], [7.304621, 0.836164, 13.1564], [7.306092, 3.472191, 12.031321], [5.847296, 1.290671, 10.676559], [0.011529, 3.947271, 9.534044], [7.303898, 1.779278, 8.185274], [7.287688, 4.423491, 7.056455], [0.010141, 2.229243, 5.679852], [0.004403, 5.649403, 15.913476], [0.008653, 8.276642, 17.056485], [7.29812, 6.077254, 18.369928], [7.302644, 8.701247, 19.567128], [1.466398, 6.191893, 0.655533], [1.467792, 8.810356, 1.85235], [0.013517, 6.638636, 3.183337], [0.012218, 9.273197, 4.314915], [7.300226, 7.867536, 14.538724], [0.018035, 5.672003, 13.171069], [0.013656, 8.307244, 12.028667], [7.307306, 6.138447, 10.686685], [1.468372, 8.758564, 9.526931], [0.008989, 6.611537, 8.17382], [0.007561, 9.253645, 7.061963], [1.511595, 7.077721, 5.680961]]}, "relaxed_by_dft_angstrom": {"symbols": ["Au", "Au", "Au", "Au", "Au", "Au", "Au", "Au", "Au", "Au", "Au", "Au", "Au", "Au", "Au", "Au", "Au", "Au", "Au", "Au", "Au", "Au", "Au", "Au", "Au", "Au", "Au", "Au", "Au", "Au", "Au", "Li", "Au", "Au", "Au", "Au", "Au", "Au", "Au", "Au", "Au", "Au", "Au", "Au", "Au", "Au", "Au", "Au", "Au", "Au", "Au", "Au", "Au", "Au", "Au", "Au", "Au", "Au", "Au", "Au", "Au", "Au", "Au", "Au", "Au", "Au", "Au", "Au", "Au", "Au", "Au", "Au", "Au", "Au", "Au", "Au", "Au", "Au", "Au", "Au", "Au", "Au", "Au", "Au", "Au", "Au", "Au", "Au", "Au", "Au", "Au", "Au", "Au", "Au", "Au", "Au"], "cell": [[8.748961, 0.0, 0.0], [0.0, 9.672341, 0.0], [-1.45816, 0.322411, 20.203903]], "positions": [[1.465355, 0.811539, 15.905846], [1.464987, 3.435068, 17.056759], [0.010414, 1.239458, 18.383961], [0.009403, 3.86204, 19.565539], [2.924401, 1.345448, 0.668697], [2.927076, 3.977758, 1.845314], [1.467257, 1.805974, 3.170361], [1.483032, 4.442437, 4.320274], [0.00839, 3.029325, 14.542358], [1.471588, 0.836538, 13.156195], [1.472377, 3.471695, 12.032149], [0.013294, 1.303577, 10.67696], [2.926353, 3.924654, 9.534106], [1.46548, 1.77873, 8.186631], [1.470245, 4.42261, 7.056842], [2.928164, 2.198587, 5.680926], [2.916784, 5.648511, 15.905829], [2.924882, 8.272994, 17.056084], [1.469823, 6.07458, 18.384452], [1.47117, 8.695767, 19.571138], [4.385412, 6.176157, 0.668914], [4.385954, 8.791782, 1.852986], [2.9508, 6.622034, 3.205044], [2.939599, 9.239019, 4.323145], [1.467769, 7.868863, 14.540309], [2.936126, 5.672589, 13.158345], [2.929703, 8.304897, 12.025193], [1.469971, 6.136805, 10.688924], [4.385457, 8.739398, 9.527429], [2.947375, 6.594069, 8.150374], [2.934979, 9.218647, 7.053096], [4.385584, 7.040977, 5.679149], [4.380624, 0.810586, 15.905824], [4.379614, 3.436017, 17.053377], [2.926308, 1.235774, 18.384335], [2.927189, 3.854162, 19.567755], [5.843053, 1.346, 0.66826], [5.846493, 3.978165, 1.845652], [4.385991, 1.763759, 3.166326], [4.390081, 4.41029, 4.317766], [2.924894, 3.028865, 14.539478], [4.388667, 0.834358, 13.155942], [4.389206, 3.465301, 12.028981], [2.928419, 1.290092, 10.677376], [5.845379, 3.92587, 9.533877], [4.384589, 1.734726, 8.192971], [4.379265, 4.38748, 7.058212], [5.839511, 2.198754, 5.680393], [5.830788, 5.6486, 15.900793], [5.840633, 8.274375, 17.054165], [4.382566, 6.074656, 18.380133], [4.385604, 8.694977, 19.570396], [7.304159, 6.191743, 0.654805], [7.303, 8.8105, 1.85239], [5.824218, 6.622343, 3.204767], [5.833042, 9.238109, 4.32389], [4.384064, 7.867811, 14.537252], [5.849988, 5.673011, 13.154613], [5.845368, 8.305109, 12.023789], [4.386963, 6.120739, 10.67536], [7.303416, 8.75979, 9.526515], [5.818712, 6.594319, 8.151326], [5.828117, 9.219265, 7.053758], [7.254661, 7.078127, 5.679941], [7.297137, 0.812553, 15.905915], [7.295421, 3.437, 17.054117], [5.842341, 1.238787, 18.382977], [5.843362, 3.86208, 19.563827], [0.008808, 1.358539, 0.667875], [0.011786, 3.999334, 1.846534], [7.304438, 1.805168, 3.170881], [7.29824, 4.442619, 4.319874], [5.840216, 3.029679, 14.538407], [7.304621, 0.836164, 13.1564], [7.306092, 3.472191, 12.031321], [5.847296, 1.290671, 10.676559], [0.011529, 3.947271, 9.534044], [7.303898, 1.779278, 8.185274], [7.287688, 4.423491, 7.056455], [0.010141, 2.229243, 5.679852], [0.004403, 5.649403, 15.913476], [0.008653, 8.276642, 17.056485], [7.29812, 6.077254, 18.369928], [7.302644, 8.701247, 19.567128], [1.466398, 6.191893, 0.655533], [1.467792, 8.810356, 1.85235], [0.013517, 6.638636, 3.183337], [0.012218, 9.273197, 4.314915], [7.300226, 7.867536, 14.538724], [0.018035, 5.672003, 13.171069], [0.013656, 8.307244, 12.028667], [7.307306, 6.138447, 10.686685], [1.468372, 8.758564, 9.526931], [0.008989, 6.611537, 8.17382], [0.007561, 9.253645, 7.061963], [1.511595, 7.077721, 5.680961]]}}, {"cell": "clean Σ5(100) twist boundary", "k_mesh": [4, 4, 2], "energy_eV": -1316346.947718376, "stress_GPa": [[1.8846, -0.038, -0.0541], [-0.038, 1.7833, 0.018], [-0.0541, 0.018, 0.1908]], "total_site_moment_bohr_magnetons": 0.0, "start_made_by": "relaxation in the learned potential PET-OMat", "start_angstrom": {"symbols": ["Au", "Au", "Au", "Au", "Au", "Au", "Au", "Au", "Au", "Au", "Au", "Au", "Au", "Au", "Au", "Au", "Au", "Au", "Au", "Au", "Au", "Au", "Au", "Au", "Au", "Au", "Au", "Au", "Au", "Au", "Au", "Au", "Au", "Au", "Au", "Au", "Au", "Au", "Au", "Au", "Au", "Au", "Au", "Au", "Au", "Au", "Au", "Au", "Au", "Au", "Au", "Au", "Au", "Au", "Au", "Au", "Au", "Au", "Au", "Au", "Au", "Au", "Au", "Au", "Au", "Au", "Au", "Au", "Au", "Au", "Au", "Au", "Au", "Au", "Au", "Au", "Au", "Au", "Au", "Au", "Au", "Au", "Au", "Au", "Au", "Au", "Au", "Au", "Au", "Au", "Au", "Au", "Au", "Au", "Au", "Au", "Au", "Au", "Au", "Au"], "cell": [[8.748961, -2.91632, 0.0], [2.91632, 8.748961, 0.0], [1.749792, -0.583264, 21.268301]], "positions": [[10.52832, 2.248546, 17.20622], [4.685574, 2.324675, 16.860195], [4.673985, 5.31329, 17.206249], [7.675675, 2.337467, 17.205697], [10.43812, -0.601266, 17.205359], [11.928068, 3.802462, 19.191777], [6.127068, 3.735578, 19.197805], [9.05504, 0.870618, 19.289798], [3.24663, 0.924336, 19.188972], [3.276237, 3.7679, 19.193999], [0.018773, 0.001207, 0.010574], [10.527249, -0.582976, 21.277035], [10.520151, 2.338549, 21.267928], [2.93247, 2.913242, 0.02152], [2.925372, 5.834768, 0.012413], [1.524553, 1.449329, 2.097671], [10.176384, 1.483891, 2.09545], [10.205991, 4.327455, 2.100476], [4.397581, 4.381173, 1.99965], [7.325553, 1.516214, 2.091643], [2.9243, 3.003246, 4.083229], [3.014501, 5.853057, 4.08409], [5.776946, 2.914324, 4.083752], [8.778636, -0.061499, 4.0832], [8.767047, 2.927117, 4.429254], [2.695462, 1.97962, 14.71824], [10.855504, 3.252784, 14.71735], [4.333188, 4.31359, 14.71738], [6.668658, 2.67314, 14.717902], [9.053063, 0.868845, 15.063404], [4.685056, 2.32728, 12.633801], [4.145741, 6.396571, 12.731822], [9.364015, -1.114792, 12.734627], [8.74641, 2.862464, 12.725794], [11.046468, 1.177823, 12.729601], [9.642631, -3.206745, 10.644724], [9.058894, 0.871101, 10.633778], [2.635133, 2.047729, 10.646564], [10.817488, 3.204062, 10.642885], [4.393726, 4.380691, 10.655671], [8.767564, 2.924512, 8.655648], [2.406153, 4.073968, 8.559848], [4.706211, 2.389328, 8.563655], [4.088606, 6.366584, 8.554822], [9.30688, -1.14478, 8.557627], [10.757159, 3.272172, 6.571209], [4.399557, 4.382946, 6.226045], [6.783963, 2.578652, 6.571547], [9.119432, 0.938202, 6.572069], [2.597117, 1.999008, 6.572098], [4.695679, -0.667775, 17.20622], [10.518215, 5.240995, 16.860195], [7.590305, -0.519351, 17.206249], [1.843034, -0.578853, 17.205697], [7.521799, 5.231375, 17.205359], [6.095427, 0.886142, 19.191777], [9.043388, -2.097063, 19.197805], [6.138719, 6.703259, 19.289798], [9.079271, 3.840657, 19.188972], [9.108878, 6.684221, 19.193999], [5.851414, 2.917528, 0.010574], [7.610928, 5.249665, 21.277035], [4.68751, -0.577771, 21.267928], [8.765111, 5.829563, 0.02152], [5.841692, 0.002127, 0.012413], [7.357194, 4.36565, 2.097671], [4.343743, -1.432429, 2.09545], [4.37335, 1.411135, 2.100476], [7.313901, -1.451468, 1.99965], [4.409232, 7.348855, 2.091643], [8.756941, 5.919566, 4.083229], [5.930821, 0.020416, 4.08409], [11.609587, 5.830644, 4.083752], [5.862316, 5.771142, 4.0832], [2.934406, 0.010796, 4.429254], [8.528103, 4.89594, 14.71824], [5.022863, 0.336463, 14.71735], [7.249509, -1.519051, 14.71738], [9.584978, -3.159501, 14.717902], [6.136743, 6.701486, 15.063404], [10.517697, 5.2436, 12.633801], [7.062061, 0.56393, 12.731822], [6.447695, 4.717849, 12.734627], [2.913769, -0.053857, 12.725794], [5.213827, -1.738497, 12.729601], [6.72631, 2.625896, 10.644724], [6.142574, 6.703742, 10.633778], [8.467774, 4.96405, 10.646564], [4.984847, 0.287742, 10.642885], [7.310047, -1.45195, 10.655671], [2.934923, 0.008191, 8.655648], [5.322473, -1.758673, 8.559848], [10.538852, 5.305648, 8.563655], [7.004926, 0.533943, 8.554822], [6.39056, 4.687861, 8.557627], [4.924518, 0.355851, 6.571209], [7.315878, -1.449695, 6.226045], [3.867642, 8.411293, 6.571547], [6.203112, 6.770843, 6.572069], [8.429758, 4.915328, 6.572098]]}, "relaxed_by_dft_angstrom": {"symbols": ["Au", "Au", "Au", "Au", "Au", "Au", "Au", "Au", "Au", "Au", "Au", "Au", "Au", "Au", "Au", "Au", "Au", "Au", "Au", "Au", "Au", "Au", "Au", "Au", "Au", "Au", "Au", "Au", "Au", "Au", "Au", "Au", "Au", "Au", "Au", "Au", "Au", "Au", "Au", "Au", "Au", "Au", "Au", "Au", "Au", "Au", "Au", "Au", "Au", "Au", "Au", "Au", "Au", "Au", "Au", "Au", "Au", "Au", "Au", "Au", "Au", "Au", "Au", "Au", "Au", "Au", "Au", "Au", "Au", "Au", "Au", "Au", "Au", "Au", "Au", "Au", "Au", "Au", "Au", "Au", "Au", "Au", "Au", "Au", "Au", "Au", "Au", "Au", "Au", "Au", "Au", "Au", "Au", "Au", "Au", "Au", "Au", "Au", "Au", "Au"], "cell": [[8.748961, -2.91632, 0.0], [2.91632, 8.748961, 0.0], [1.749792, -0.583264, 21.268301]], "positions": [[10.526207, 2.264002, 17.208182], [4.684093, 2.327112, 16.847706], [4.674184, 5.304876, 17.207951], [7.659124, 2.337966, 17.210229], [10.451172, -0.59909, 17.207412], [11.932421, 3.810074, 19.191038], [6.125629, 3.748337, 19.205041], [9.05925, 0.8701, 19.289341], [3.245659, 0.915497, 19.188831], [3.271506, 3.769402, 19.191925], [0.018774, 0.001207, 0.010574], [10.532606, -0.584734, 21.27878], [10.524332, 2.340078, 21.271041], [2.928289, 2.911713, 0.018408], [2.920015, 5.836526, 0.010669], [1.5202, 1.441717, 2.098411], [10.181115, 1.48239, 2.097524], [10.206961, 4.336295, 2.100617], [4.393371, 4.381691, 2.000107], [7.326992, 1.503454, 2.084407], [2.926414, 2.98779, 4.081267], [3.001449, 5.850881, 4.082037], [5.793497, 2.913825, 4.07922], [8.778437, -0.053084, 4.081498], [8.768527, 2.92468, 4.441743], [2.686326, 1.989192, 14.716188], [10.850295, 3.246172, 14.715649], [4.344153, 4.324686, 14.715418], [6.682198, 2.663608, 14.71337], [9.05571, 0.869907, 15.075893], [4.681378, 2.329391, 12.634258], [4.146825, 6.405272, 12.732562], [9.359488, -1.122446, 12.734768], [8.755216, 2.871808, 12.718558], [11.051153, 1.176186, 12.731675], [9.642631, -3.206745, 10.644724], [9.061322, 0.867369, 10.63689], [2.629792, 2.049537, 10.64482], [10.822828, 3.202255, 10.644629], [4.391299, 4.384423, 10.652558], [8.771243, 2.922401, 8.655191], [2.401467, 4.075605, 8.557774], [4.697404, 2.379983, 8.570891], [4.093133, 6.374237, 8.554681], [9.305796, -1.153481, 8.556887], [10.766295, 3.262599, 6.573261], [4.396911, 4.381885, 6.213555], [6.770423, 2.588183, 6.576078], [9.108468, 0.927105, 6.574031], [2.602325, 2.005619, 6.5738], [4.693566, -0.652319, 17.208182], [10.516734, 5.243432, 16.847706], [7.590505, -0.527765, 17.207951], [1.826484, -0.578354, 17.210229], [7.534852, 5.233551, 17.207412], [6.09978, 0.893754, 19.191038], [9.041949, -2.084303, 19.205041], [6.142929, 6.702741, 19.289341], [9.0783, 3.831817, 19.188831], [9.104147, 6.685722, 19.191925], [5.851414, 2.917528, 0.010574], [7.616285, 5.247906, 21.27878], [4.691691, -0.576242, 21.271041], [8.760929, 5.828033, 0.018408], [5.836336, 0.003885, 0.010669], [7.352841, 4.358038, 2.098411], [4.348474, -1.433931, 2.097524], [4.374321, 1.419974, 2.100617], [7.309692, -1.450949, 2.000107], [4.410671, 7.336095, 2.084407], [8.759055, 5.90411, 4.081267], [5.917769, 0.018241, 4.082037], [11.626137, 5.830146, 4.07922], [5.862116, 5.779556, 4.081498], [2.935887, 0.008359, 4.441743], [8.518966, 4.905513, 14.716188], [5.017655, 0.329852, 14.715649], [7.260473, -1.507954, 14.715418], [9.598518, -3.169032, 14.71337], [6.139389, 6.702547, 15.075893], [10.514018, 5.245711, 12.634258], [7.063145, 0.572632, 12.732562], [6.443167, 4.710195, 12.734768], [2.922576, -0.044512, 12.718558], [5.218513, -1.740134, 12.731675], [6.72631, 2.625896, 10.644724], [6.145001, 6.700009, 10.63689], [8.462433, 4.965857, 10.64482], [4.990188, 0.285934, 10.644629], [7.307619, -1.448218, 10.652558], [2.938603, 0.00608, 8.655191], [5.317788, -1.757035, 8.557774], [10.530045, 5.296304, 8.570891], [7.009453, 0.541597, 8.554681], [6.389475, 4.67916, 8.556887], [4.933654, 0.346279, 6.573261], [7.313232, -1.450756, 6.213555], [3.854103, 8.420824, 6.576078], [6.192147, 6.759746, 6.574031], [8.434966, 4.92194, 6.5738]]}}, {"cell": "Σ5(100) twist boundary with one Li", "site": "in place of one Au, 0.1 Å from site 3, 12 neighbours at 2.81–3.10 Å and the next at 4.05", "energy_from_the_grain_eV": -0.028, "k_mesh": [4, 4, 2], "energy_eV": -1303389.9978669286, "stress_GPa": [[2.1782, -0.0206, -0.0491], [-0.0206, 2.0732, -0.0642], [-0.0491, -0.0642, 0.5256]], "total_site_moment_bohr_magnetons": 0.0, "start_made_by": "relaxation in the learned potential PET-OMat", "start_angstrom": {"symbols": ["Au", "Au", "Au", "Au", "Au", "Au", "Au", "Au", "Au", "Au", "Au", "Au", "Au", "Au", "Au", "Au", "Au", "Au", "Au", "Au", "Au", "Au", "Au", "Au", "Au", "Au", "Au", "Au", "Au", "Au", "Au", "Au", "Au", "Au", "Au", "Au", "Au", "Au", "Au", "Au", "Au", "Au", "Au", "Au", "Au", "Au", "Au", "Au", "Au", "Au", "Au", "Au", "Au", "Au", "Au", "Au", "Au", "Au", "Au", "Au", "Au", "Au", "Au", "Au", "Au", "Au", "Au", "Au", "Au", "Li", "Au", "Au", "Au", "Au", "Au", "Au", "Au", "Au", "Au", "Au", "Au", "Au", "Au", "Au", "Au", "Au", "Au", "Au", "Au", "Au", "Au", "Au", "Au", "Au", "Au", "Au", "Au", "Au", "Au", "Au"], "cell": [[8.748961, -2.91632, 0.0], [2.91632, 8.748961, 0.0], [1.749792, -0.583264, 21.268301]], "positions": [[10.5431, 2.231344, 17.208244], [4.680014, 2.323164, 16.859259], [4.682301, 5.274854, 17.235562], [7.668606, 2.332488, 17.217415], [10.430523, -0.640784, 17.212246], [11.932594, 3.776593, 19.221715], [6.131232, 3.724577, 19.228025], [9.057601, 0.847859, 19.301212], [3.230862, 0.879723, 19.215346], [3.265801, 3.727456, 19.198127], [0.036487, -0.05604, 0.059019], [10.536404, -0.6196, 21.292817], [10.518298, 2.316523, 21.281009], [2.92114, 2.869832, 0.038535], [2.932522, 5.812199, 0.041645], [1.529643, 1.331551, 2.113838], [10.17393, 1.455314, 2.097663], [10.22168, 4.311534, 2.088594], [4.386442, 4.369056, 2.008313], [7.332841, 1.474167, 2.09863], [2.926023, 2.944829, 4.057034], [2.994687, 5.811379, 4.040267], [5.778974, 2.879949, 4.081808], [8.800026, -0.11088, 4.094138], [8.757043, 2.932194, 4.428727], [2.694992, 2.021956, 14.721422], [10.846894, 3.27221, 14.730694], [4.346947, 4.352166, 14.720058], [6.683501, 2.688812, 14.724913], [9.05563, 0.87835, 15.085251], [4.687997, 2.355938, 12.639172], [4.148742, 6.439286, 12.741797], [9.367947, -1.092934, 12.738985], [8.757702, 2.902962, 12.720997], [11.05594, 1.212403, 12.734991], [9.650759, -3.164472, 10.64735], [9.068872, 0.906806, 10.639687], [2.637576, 2.093392, 10.642568], [10.830426, 3.243335, 10.642334], [4.3952, 4.423545, 10.652447], [8.78575, 2.959859, 8.645849], [2.407879, 4.134216, 8.54333], [4.702289, 2.423155, 8.570949], [4.09685, 6.423074, 8.543377], [9.312687, -1.096782, 8.558692], [10.778626, 3.331768, 6.539783], [4.389607, 4.408273, 6.198634], [6.775714, 2.645133, 6.581048], [9.113923, 0.977086, 6.550608], [2.60862, 2.052516, 6.578491], [4.676404, -0.655971, 17.222419], [10.509263, 5.244519, 16.859637], [7.571381, -0.525778, 17.217199], [1.803322, -0.615392, 17.235128], [7.538747, 5.223654, 17.222844], [6.091999, 0.87888, 19.202979], [9.028898, -2.106445, 19.218405], [6.141825, 6.678123, 19.313279], [9.090068, 3.810486, 19.189759], [9.095659, 6.67353, 19.20906], [5.843055, 2.886718, 0.022557], [7.60173, 5.228421, 21.307299], [4.670484, -0.635287, 21.313982], [8.755575, 5.808345, 0.033953], [5.834108, -0.033569, 0.028791], [7.323467, 4.336971, 2.104938], [4.29286, -1.474997, 2.115944], [4.378146, 1.362774, 2.104128], [7.339481, -1.484039, 2.010495], [4.403294, 7.256759, 2.090233], [8.778707, 5.872729, 4.060129], [5.924048, -0.029123, 4.078611], [11.662265, 5.740308, 4.049639], [5.837307, 5.782057, 4.076269], [2.917512, -0.01952, 4.414717], [8.515824, 4.933744, 14.719584], [5.021761, 0.344952, 14.731471], [7.267112, -1.490216, 14.716285], [9.608298, -3.139462, 14.729564], [6.135602, 6.712518, 15.092713], [10.520572, 5.272468, 12.639518], [7.067201, 0.603802, 12.739989], [6.446011, 4.740186, 12.736767], [2.929761, -0.014003, 12.725727], [5.224101, -1.709655, 12.731861], [6.733711, 2.668509, 10.643288], [6.146595, 6.739773, 10.639938], [8.46944, 5.005006, 10.638893], [4.998186, 0.323719, 10.645493], [7.314117, -1.411063, 10.652458], [2.947099, 0.047417, 8.65247], [5.318953, -1.705213, 8.551723], [10.537753, 5.342291, 8.56877], [7.018015, 0.590459, 8.554002], [6.391642, 4.73103, 8.557815], [4.940509, 0.402434, 6.557951], [7.304295, -1.425955, 6.222683], [3.857742, 8.491679, 6.575851], [6.191564, 6.803595, 6.559543], [8.434993, 4.968285, 6.578973]]}, "relaxed_by_dft_angstrom": {"symbols": ["Au", "Au", "Au", "Au", "Au", "Au", "Au", "Au", "Au", "Au", "Au", "Au", "Au", "Au", "Au", "Au", "Au", "Au", "Au", "Au", "Au", "Au", "Au", "Au", "Au", "Au", "Au", "Au", "Au", "Au", "Au", "Au", "Au", "Au", "Au", "Au", "Au", "Au", "Au", "Au", "Au", "Au", "Au", "Au", "Au", "Au", "Au", "Au", "Au", "Au", "Au", "Au", "Au", "Au", "Au", "Au", "Au", "Au", "Au", "Au", "Au", "Au", "Au", "Au", "Au", "Au", "Au", "Au", "Au", "Li", "Au", "Au", "Au", "Au", "Au", "Au", "Au", "Au", "Au", "Au", "Au", "Au", "Au", "Au", "Au", "Au", "Au", "Au", "Au", "Au", "Au", "Au", "Au", "Au", "Au", "Au", "Au", "Au", "Au", "Au"], "cell": [[8.748961, -2.91632, 0.0], [2.91632, 8.748961, 0.0], [1.749792, -0.583264, 21.268301]], "positions": [[10.5431, 2.231344, 17.208244], [4.680014, 2.323164, 16.859259], [4.682301, 5.274854, 17.235562], [7.668606, 2.332488, 17.217415], [10.430523, -0.640784, 17.212246], [11.932594, 3.776593, 19.221715], [6.131232, 3.724577, 19.228025], [9.057601, 0.847859, 19.301212], [3.230862, 0.879723, 19.215346], [3.265801, 3.727456, 19.198127], [0.036487, -0.05604, 0.059019], [10.536404, -0.6196, 21.292817], [10.518298, 2.316523, 21.281009], [2.92114, 2.869832, 0.038535], [2.932522, 5.812199, 0.041645], [1.529643, 1.331551, 2.113838], [10.17393, 1.455314, 2.097663], [10.22168, 4.311534, 2.088594], [4.386442, 4.369056, 2.008313], [7.332841, 1.474167, 2.09863], [2.926023, 2.944829, 4.057034], [2.994687, 5.811379, 4.040267], [5.778974, 2.879949, 4.081808], [8.800026, -0.11088, 4.094138], [8.757043, 2.932194, 4.428727], [2.694992, 2.021956, 14.721422], [10.846894, 3.27221, 14.730694], [4.346947, 4.352166, 14.720058], [6.683501, 2.688812, 14.724913], [9.05563, 0.87835, 15.085251], [4.687997, 2.355938, 12.639172], [4.148742, 6.439286, 12.741797], [9.367947, -1.092934, 12.738985], [8.757702, 2.902962, 12.720997], [11.05594, 1.212403, 12.734991], [9.650759, -3.164472, 10.64735], [9.068872, 0.906806, 10.639687], [2.637576, 2.093392, 10.642568], [10.830426, 3.243335, 10.642334], [4.3952, 4.423545, 10.652447], [8.78575, 2.959859, 8.645849], [2.407879, 4.134216, 8.54333], [4.702289, 2.423155, 8.570949], [4.09685, 6.423074, 8.543377], [9.312687, -1.096782, 8.558692], [10.778626, 3.331768, 6.539783], [4.389607, 4.408273, 6.198634], [6.775714, 2.645133, 6.581048], [9.113923, 0.977086, 6.550608], [2.60862, 2.052516, 6.578491], [4.676404, -0.655971, 17.222419], [10.509263, 5.244519, 16.859637], [7.571381, -0.525778, 17.217199], [1.803322, -0.615392, 17.235128], [7.538747, 5.223654, 17.222844], [6.091999, 0.87888, 19.202979], [9.028898, -2.106445, 19.218405], [6.141825, 6.678123, 19.313279], [9.090068, 3.810486, 19.189759], [9.095659, 6.67353, 19.20906], [5.843055, 2.886718, 0.022557], [7.60173, 5.228421, 21.307299], [4.670484, -0.635287, 21.313982], [8.755575, 5.808345, 0.033953], [5.834108, -0.033569, 0.028791], [7.323467, 4.336971, 2.104938], [4.29286, -1.474997, 2.115944], [4.378146, 1.362774, 2.104128], [7.339481, -1.484039, 2.010495], [4.403294, 7.256759, 2.090233], [8.778707, 5.872729, 4.060129], [5.924048, -0.029123, 4.078611], [11.662265, 5.740308, 4.049639], [5.837307, 5.782057, 4.076269], [2.917512, -0.01952, 4.414717], [8.515824, 4.933744, 14.719584], [5.021761, 0.344952, 14.731471], [7.267112, -1.490216, 14.716285], [9.608298, -3.139462, 14.729564], [6.135602, 6.712518, 15.092713], [10.520572, 5.272468, 12.639518], [7.067201, 0.603802, 12.739989], [6.446011, 4.740186, 12.736767], [2.929761, -0.014003, 12.725727], [5.224101, -1.709655, 12.731861], [6.733711, 2.668509, 10.643288], [6.146595, 6.739773, 10.639938], [8.46944, 5.005006, 10.638893], [4.998186, 0.323719, 10.645493], [7.314117, -1.411063, 10.652458], [2.947099, 0.047417, 8.65247], [5.318953, -1.705213, 8.551723], [10.537753, 5.342291, 8.56877], [7.018015, 0.590459, 8.554002], [6.391642, 4.73103, 8.557815], [4.940509, 0.402434, 6.557951], [7.304295, -1.425955, 6.222683], [3.857742, 8.491679, 6.575851], [6.191564, 6.803595, 6.559543], [8.434993, 4.968285, 6.578973]]}}, {"cell": "Σ5(100) twist boundary with one Li", "site": "in place of one Au, 0.0 Å from site 5, 12 neighbours at 2.83–2.94 Å and the next at 4.07", "energy_from_the_grain_eV": 0.026, "k_mesh": [4, 4, 2], "energy_eV": -1303389.9437632614, "stress_GPa": [[2.1679, -0.0396, -0.0762], [-0.0396, 2.048, 0.0136], [-0.0762, 0.0136, 0.5171]], "total_site_moment_bohr_magnetons": 0.0, "start_made_by": "relaxation in the learned potential PET-OMat", "start_angstrom": {"symbols": ["Au", "Au", "Au", "Au", "Au", "Au", "Au", "Au", "Au", "Au", "Au", "Au", "Au", "Au", "Au", "Au", "Au", "Au", "Au", "Au", "Au", "Au", "Au", "Au", "Au", "Au", "Au", "Au", "Au", "Au", "Au", "Au", "Au", "Au", "Au", "Au", "Au", "Au", "Au", "Au", "Au", "Au", "Au", "Au", "Au", "Au", "Au", "Au", "Au", "Au", "Au", "Au", "Au", "Au", "Au", "Au", "Au", "Au", "Au", "Au", "Au", "Au", "Au", "Au", "Au", "Au", "Au", "Au", "Au", "Au", "Au", "Au", "Au", "Au", "Au", "Au", "Au", "Au", "Au", "Au", "Li", "Au", "Au", "Au", "Au", "Au", "Au", "Au", "Au", "Au", "Au", "Au", "Au", "Au", "Au", "Au", "Au", "Au", "Au", "Au"], "cell": [[8.748961, -2.91632, 0.0], [2.91632, 8.748961, 0.0], [1.749792, -0.583264, 21.268301]], "positions": [[10.530985, 2.270748, 17.201382], [4.683986, 2.3294, 16.829452], [4.687847, 5.296537, 17.207619], [7.659017, 2.328997, 17.206907], [10.46206, -0.596186, 17.206426], [11.936872, 3.805441, 19.185249], [6.136162, 3.742652, 19.203204], [9.065887, 0.869676, 19.290153], [3.250178, 0.913753, 19.18449], [3.280363, 3.769583, 19.188194], [0.021059, -0.002495, 0.013508], [10.537381, -0.585551, 21.278569], [10.528346, 2.340278, 21.27432], [2.932346, 2.908994, 0.017345], [2.925842, 5.832958, 0.012484], [1.518053, 1.440418, 2.102578], [10.182388, 1.480581, 2.101064], [10.207718, 4.335181, 2.107432], [4.394854, 4.378523, 2.007326], [7.32818, 1.501094, 2.089385], [2.921984, 2.982391, 4.086917], [2.995152, 5.848993, 4.092516], [5.789381, 2.904606, 4.089128], [8.775256, -0.049896, 4.092835], [8.768169, 2.929761, 4.458305], [2.672183, 2.029815, 14.699645], [10.850529, 3.270158, 14.686441], [4.364558, 4.348642, 14.700076], [6.688403, 2.648768, 14.704157], [9.055, 0.876629, 15.073587], [4.680847, 2.338845, 12.625984], [4.130684, 6.44643, 12.73263], [9.330241, -1.124256, 12.735112], [8.775385, 2.890615, 12.719574], [11.060391, 1.201483, 12.725669], [9.607467, -3.195141, 10.69853], [9.05912, 0.875795, 10.642097], [2.620883, 2.061748, 10.647166], [10.816626, 3.250266, 10.702224], [4.388753, 4.403179, 10.657104], [8.779208, 2.935308, 8.67898], [2.405925, 4.080995, 8.558672], [4.698517, 2.384303, 8.582001], [4.089188, 6.393225, 8.585923], [9.302648, -1.14837, 8.579347], [10.770759, 3.267108, 6.593089], [4.384589, 4.383168, 6.22076], [6.77425, 2.619347, 6.589008], [9.10351, 0.934249, 6.587097], [2.597262, 2.000619, 6.580758], [4.698877, -0.650769, 17.204228], [10.516479, 5.244934, 16.804483], [7.603793, -0.540728, 17.208248], [1.824308, -0.585467, 17.206467], [7.548951, 5.234132, 17.207104], [6.104226, 0.886816, 19.188013], [9.050552, -2.090798, 19.20056], [6.149401, 6.701208, 19.291797], [9.085403, 3.829295, 19.182188], [9.112538, 6.681944, 19.188051], [5.855389, 2.913599, 0.011797], [7.622103, 5.243653, 21.281928], [4.693727, -0.57922, 21.273873], [8.764986, 5.82408, 0.018477], [5.840732, -0.001687, 0.011153], [7.352049, 4.354564, 2.108385], [4.346823, -1.439996, 2.101837], [4.373727, 1.417745, 2.101186], [7.312139, -1.454218, 2.005314], [4.409971, 7.333123, 2.093433], [8.757181, 5.899309, 4.092001], [5.91271, 0.009847, 4.081595], [11.625769, 5.83138, 4.091934], [5.858454, 5.775181, 4.096773], [2.932957, 0.002983, 4.450776], [8.525165, 4.911282, 14.686397], [4.984044, 0.329336, 14.703865], [7.249261, -1.509921, 14.689131], [9.58402, -3.150514, 14.689407], [6.137833, 6.707388, 15.074398], [10.509471, 5.256937, 12.679453], [7.048512, 0.568663, 12.731851], [6.454161, 4.706876, 12.72949], [2.905507, -0.020686, 12.715097], [5.227589, -1.75429, 12.731523], [6.733289, 2.634602, 10.646782], [6.146589, 6.707338, 10.645648], [8.503193, 4.975798, 10.700394], [4.989801, 0.286616, 10.648585], [7.307853, -1.473333, 10.703838], [2.941861, 0.013211, 8.663031], [5.319689, -1.751117, 8.584012], [10.532607, 5.299147, 8.612176], [7.011334, 0.551739, 8.557088], [6.382469, 4.691838, 8.562348], [4.944652, 0.359579, 6.576622], [7.31179, -1.444001, 6.23001], [3.845318, 8.425941, 6.596802], [6.193907, 6.769875, 6.586995], [8.450774, 4.9392, 6.599389]]}, "relaxed_by_dft_angstrom": {"symbols": ["Au", "Au", "Au", "Au", "Au", "Au", "Au", "Au", "Au", "Au", "Au", "Au", "Au", "Au", "Au", "Au", "Au", "Au", "Au", "Au", "Au", "Au", "Au", "Au", "Au", "Au", "Au", "Au", "Au", "Au", "Au", "Au", "Au", "Au", "Au", "Au", "Au", "Au", "Au", "Au", "Au", "Au", "Au", "Au", "Au", "Au", "Au", "Au", "Au", "Au", "Au", "Au", "Au", "Au", "Au", "Au", "Au", "Au", "Au", "Au", "Au", "Au", "Au", "Au", "Au", "Au", "Au", "Au", "Au", "Au", "Au", "Au", "Au", "Au", "Au", "Au", "Au", "Au", "Au", "Au", "Li", "Au", "Au", "Au", "Au", "Au", "Au", "Au", "Au", "Au", "Au", "Au", "Au", "Au", "Au", "Au", "Au", "Au", "Au", "Au"], "cell": [[8.748961, -2.91632, 0.0], [2.91632, 8.748961, 0.0], [1.749792, -0.583264, 21.268301]], "positions": [[10.530985, 2.270748, 17.201382], [4.683986, 2.3294, 16.829452], [4.687847, 5.296537, 17.207619], [7.659017, 2.328997, 17.206907], [10.46206, -0.596186, 17.206426], [11.936872, 3.805441, 19.185249], [6.136162, 3.742652, 19.203204], [9.065887, 0.869676, 19.290153], [3.250178, 0.913753, 19.18449], [3.280363, 3.769583, 19.188194], [0.021059, -0.002495, 0.013508], [10.537381, -0.585551, 21.278569], [10.528346, 2.340278, 21.27432], [2.932346, 2.908994, 0.017345], [2.925842, 5.832958, 0.012484], [1.518053, 1.440418, 2.102578], [10.182388, 1.480581, 2.101064], [10.207718, 4.335181, 2.107432], [4.394854, 4.378523, 2.007326], [7.32818, 1.501094, 2.089385], [2.921984, 2.982391, 4.086917], [2.995152, 5.848993, 4.092516], [5.789381, 2.904606, 4.089128], [8.775256, -0.049896, 4.092835], [8.768169, 2.929761, 4.458305], [2.672183, 2.029815, 14.699645], [10.850529, 3.270158, 14.686441], [4.364558, 4.348642, 14.700076], [6.688403, 2.648768, 14.704157], [9.055, 0.876629, 15.073587], [4.680847, 2.338845, 12.625984], [4.130684, 6.44643, 12.73263], [9.330241, -1.124256, 12.735112], [8.775385, 2.890615, 12.719574], [11.060391, 1.201483, 12.725669], [9.607467, -3.195141, 10.69853], [9.05912, 0.875795, 10.642097], [2.620883, 2.061748, 10.647166], [10.816626, 3.250266, 10.702224], [4.388753, 4.403179, 10.657104], [8.779208, 2.935308, 8.67898], [2.405925, 4.080995, 8.558672], [4.698517, 2.384303, 8.582001], [4.089188, 6.393225, 8.585923], [9.302648, -1.14837, 8.579347], [10.770759, 3.267108, 6.593089], [4.384589, 4.383168, 6.22076], [6.77425, 2.619347, 6.589008], [9.10351, 0.934249, 6.587097], [2.597262, 2.000619, 6.580758], [4.698877, -0.650769, 17.204228], [10.516479, 5.244934, 16.804483], [7.603793, -0.540728, 17.208248], [1.824308, -0.585467, 17.206467], [7.548951, 5.234132, 17.207104], [6.104226, 0.886816, 19.188013], [9.050552, -2.090798, 19.20056], [6.149401, 6.701208, 19.291797], [9.085403, 3.829295, 19.182188], [9.112538, 6.681944, 19.188051], [5.855389, 2.913599, 0.011797], [7.622103, 5.243653, 21.281928], [4.693727, -0.57922, 21.273873], [8.764986, 5.82408, 0.018477], [5.840732, -0.001687, 0.011153], [7.352049, 4.354564, 2.108385], [4.346823, -1.439996, 2.101837], [4.373727, 1.417745, 2.101186], [7.312139, -1.454218, 2.005314], [4.409971, 7.333123, 2.093433], [8.757181, 5.899309, 4.092001], [5.91271, 0.009847, 4.081595], [11.625769, 5.83138, 4.091934], [5.858454, 5.775181, 4.096773], [2.932957, 0.002983, 4.450776], [8.525165, 4.911282, 14.686397], [4.984044, 0.329336, 14.703865], [7.249261, -1.509921, 14.689131], [9.58402, -3.150514, 14.689407], [6.137833, 6.707388, 15.074398], [10.509471, 5.256937, 12.679453], [7.048512, 0.568663, 12.731851], [6.454161, 4.706876, 12.72949], [2.905507, -0.020686, 12.715097], [5.227589, -1.75429, 12.731523], [6.733289, 2.634602, 10.646782], [6.146589, 6.707338, 10.645648], [8.503193, 4.975798, 10.700394], [4.989801, 0.286616, 10.648585], [7.307853, -1.473333, 10.703838], [2.941861, 0.013211, 8.663031], [5.319689, -1.751117, 8.584012], [10.532607, 5.299147, 8.612176], [7.011334, 0.551739, 8.557088], [6.382469, 4.691838, 8.562348], [4.944652, 0.359579, 6.576622], [7.31179, -1.444001, 6.23001], [3.845318, 8.425941, 6.596802], [6.193907, 6.769875, 6.586995], [8.450774, 4.9392, 6.599389]]}}, {"cell": "Σ5(100) twist boundary with one Li", "site": "in place of one Au, 0.1 Å from site 1, with like sites only 2.70 Å apart, 10 neighbours at 2.60–2.98 Å and the next at 3.59", "energy_from_the_grain_eV": 0.139, "k_mesh": [4, 4, 2], "energy_eV": -1303389.8291060212, "stress_GPa": [[2.1084, -0.0629, 0.1128], [-0.0629, 2.0464, 0.0467], [0.1128, 0.0467, 0.5634]], "total_site_moment_bohr_magnetons": 0.0, "start_made_by": "relaxation in the learned potential PET-OMat", "start_angstrom": {"symbols": ["Au", "Au", "Au", "Au", "Au", "Au", "Au", "Au", "Au", "Au", "Au", "Au", "Au", "Au", "Au", "Au", "Au", "Au", "Au", "Au", "Au", "Au", "Au", "Au", "Au", "Au", "Au", "Au", "Au", "Au", "Au", "Au", "Au", "Au", "Au", "Au", "Au", "Au", "Au", "Au", "Au", "Au", "Au", "Au", "Au", "Au", "Au", "Li", "Au", "Au", "Au", "Au", "Au", "Au", "Au", "Au", "Au", "Au", "Au", "Au", "Au", "Au", "Au", "Au", "Au", "Au", "Au", "Au", "Au", "Au", "Au", "Au", "Au", "Au", "Au", "Au", "Au", "Au", "Au", "Au", "Au", "Au", "Au", "Au", "Au", "Au", "Au", "Au", "Au", "Au", "Au", "Au", "Au", "Au", "Au", "Au", "Au", "Au", "Au", "Au"], "cell": [[8.748961, -2.91632, 0.0], [2.91632, 8.748961, 0.0], [1.749792, -0.583264, 21.268301]], "positions": [[10.557868, 2.2685, 17.217035], [4.693564, 2.329893, 16.846265], [4.70519, 5.307871, 17.211076], [7.682936, 2.3487, 17.203875], [10.483118, -0.587147, 17.229649], [11.970882, 3.824006, 19.196386], [6.168137, 3.754365, 19.212665], [9.093587, 0.885169, 19.302382], [3.290119, 0.922842, 19.196641], [3.31318, 3.781856, 19.20758], [0.080974, 0.017912, 0.024049], [10.590737, -0.566276, 21.295302], [10.579299, 2.351813, 21.28944], [2.993342, 2.921156, 0.030187], [2.976788, 5.852471, 0.014384], [1.59551, 1.459565, 2.101396], [10.268125, 1.502493, 2.118052], [10.289268, 4.347175, 2.1059], [4.458581, 4.402538, 2.02173], [7.402545, 1.517603, 2.114206], [3.039692, 2.982878, 4.083813], [3.079211, 5.871882, 4.127707], [5.896989, 2.911682, 4.165388], [8.884452, -0.035243, 4.097905], [8.753525, 2.924808, 4.460994], [2.654117, 1.996426, 14.715058], [10.814958, 3.243173, 14.712607], [4.323217, 4.325974, 14.719128], [6.665494, 2.649402, 14.709396], [9.047245, 0.868914, 15.079825], [4.646963, 2.330175, 12.623166], [4.115478, 6.403467, 12.738788], [9.302593, -1.117175, 12.746064], [8.710696, 2.87009, 12.692091], [11.01294, 1.175666, 12.73166], [9.582592, -3.203718, 10.647507], [9.004931, 0.87265, 10.611503], [2.565232, 2.051339, 10.654922], [10.765418, 3.195867, 10.646946], [4.340023, 4.372039, 10.637398], [8.680492, 2.933478, 8.605339], [2.347529, 4.06505, 8.548114], [4.651364, 2.359329, 8.506317], [4.00122, 6.368693, 8.578547], [9.245808, -1.136915, 8.556088], [10.678107, 3.299123, 6.555765], [4.374767, 4.326253, 6.250968], [6.72229, 2.549733, 6.607586], [9.036107, 0.978902, 6.586806], [2.553876, 1.983577, 6.548867], [4.727681, -0.64675, 17.210411], [10.518728, 5.243245, 16.849468], [7.628573, -0.529181, 17.21468], [1.850486, -0.565231, 17.209048], [7.564697, 5.246228, 17.216192], [6.143552, 0.901829, 19.196548], [9.084781, -2.073591, 19.22511], [6.182055, 6.712634, 19.294755], [9.115992, 3.840137, 19.19547], [9.145347, 6.698312, 19.204974], [5.909606, 2.93526, 0.031405], [7.675187, 5.261541, 21.297062], [4.749478, -0.570762, 21.283994], [8.816246, 5.841954, 0.031585], [5.892546, 0.01944, 0.032742], [7.428169, 4.3736, 2.11402], [4.419767, -1.418375, 2.13598], [4.455064, 1.432188, 2.118231], [7.368465, -1.426985, 2.017871], [4.490733, 7.333384, 2.109175], [8.861468, 5.920595, 4.100957], [5.989087, 0.067572, 4.124458], [11.700021, 5.858147, 4.069529], [5.963365, 5.734002, 4.117577], [2.953366, -0.027438, 4.452033], [8.484253, 4.897287, 14.702234], [4.975892, 0.334815, 14.705945], [7.211276, -1.501943, 14.726496], [9.566315, -3.168121, 14.724321], [6.130011, 6.705103, 15.078622], [10.476695, 5.242953, 12.638981], [7.015181, 0.571922, 12.709986], [6.402345, 4.695026, 12.714999], [2.876066, -0.03593, 12.718126], [5.173365, -1.743036, 12.727901], [6.66697, 2.610366, 10.597801], [6.086906, 6.700186, 10.639971], [8.406925, 4.962294, 10.630658], [4.937328, 0.284776, 10.62432], [7.25286, -1.449245, 10.648837], [2.877196, 0.010529, 8.66457], [5.245488, -1.771952, 8.556285], [10.438558, 5.304681, 8.565702], [6.934333, 0.570472, 8.488684], [6.322853, 4.63302, 8.527788], [4.870815, 0.279113, 6.569528], [7.323676, -1.388628, 6.222464], [3.776087, 8.42791, 6.610146], [6.053439, 6.724471, 6.615481], [8.289935, 4.903925, 6.530752]]}, "relaxed_by_dft_angstrom": {"symbols": ["Au", "Au", "Au", "Au", "Au", "Au", "Au", "Au", "Au", "Au", "Au", "Au", "Au", "Au", "Au", "Au", "Au", "Au", "Au", "Au", "Au", "Au", "Au", "Au", "Au", "Au", "Au", "Au", "Au", "Au", "Au", "Au", "Au", "Au", "Au", "Au", "Au", "Au", "Au", "Au", "Au", "Au", "Au", "Au", "Au", "Au", "Au", "Li", "Au", "Au", "Au", "Au", "Au", "Au", "Au", "Au", "Au", "Au", "Au", "Au", "Au", "Au", "Au", "Au", "Au", "Au", "Au", "Au", "Au", "Au", "Au", "Au", "Au", "Au", "Au", "Au", "Au", "Au", "Au", "Au", "Au", "Au", "Au", "Au", "Au", "Au", "Au", "Au", "Au", "Au", "Au", "Au", "Au", "Au", "Au", "Au", "Au", "Au", "Au", "Au"], "cell": [[8.748961, -2.91632, 0.0], [2.91632, 8.748961, 0.0], [1.749792, -0.583264, 21.268301]], "positions": [[10.557868, 2.2685, 17.217035], [4.693564, 2.329893, 16.846265], [4.70519, 5.307871, 17.211076], [7.682936, 2.3487, 17.203875], [10.483118, -0.587147, 17.229649], [11.970882, 3.824006, 19.196386], [6.168137, 3.754365, 19.212665], [9.093587, 0.885169, 19.302382], [3.290119, 0.922842, 19.196641], [3.31318, 3.781856, 19.20758], [0.080974, 0.017912, 0.024049], [10.590737, -0.566276, 21.295302], [10.579299, 2.351813, 21.28944], [2.993342, 2.921156, 0.030187], [2.976788, 5.852471, 0.014384], [1.59551, 1.459565, 2.101396], [10.268125, 1.502493, 2.118052], [10.289268, 4.347175, 2.1059], [4.458581, 4.402538, 2.02173], [7.402545, 1.517603, 2.114206], [3.039692, 2.982878, 4.083813], [3.079211, 5.871882, 4.127707], [5.896989, 2.911682, 4.165388], [8.884452, -0.035243, 4.097905], [8.753525, 2.924808, 4.460994], [2.654117, 1.996426, 14.715058], [10.814958, 3.243173, 14.712607], [4.323217, 4.325974, 14.719128], [6.665494, 2.649402, 14.709396], [9.047245, 0.868914, 15.079825], [4.646963, 2.330175, 12.623166], [4.115478, 6.403467, 12.738788], [9.302593, -1.117175, 12.746064], [8.710696, 2.87009, 12.692091], [11.01294, 1.175666, 12.73166], [9.582592, -3.203718, 10.647507], [9.004931, 0.87265, 10.611503], [2.565232, 2.051339, 10.654922], [10.765418, 3.195867, 10.646946], [4.340023, 4.372039, 10.637398], [8.680492, 2.933478, 8.605339], [2.347529, 4.06505, 8.548114], [4.651364, 2.359329, 8.506317], [4.00122, 6.368693, 8.578547], [9.245808, -1.136915, 8.556088], [10.678107, 3.299123, 6.555765], [4.374767, 4.326253, 6.250968], [6.72229, 2.549733, 6.607586], [9.036107, 0.978902, 6.586806], [2.553876, 1.983577, 6.548867], [4.727681, -0.64675, 17.210411], [10.518728, 5.243245, 16.849468], [7.628573, -0.529181, 17.21468], [1.850486, -0.565231, 17.209048], [7.564697, 5.246228, 17.216192], [6.143552, 0.901829, 19.196548], [9.084781, -2.073591, 19.22511], [6.182055, 6.712634, 19.294755], [9.115992, 3.840137, 19.19547], [9.145347, 6.698312, 19.204974], [5.909606, 2.93526, 0.031405], [7.675187, 5.261541, 21.297062], [4.749478, -0.570762, 21.283994], [8.816246, 5.841954, 0.031585], [5.892546, 0.01944, 0.032742], [7.428169, 4.3736, 2.11402], [4.419767, -1.418375, 2.13598], [4.455064, 1.432188, 2.118231], [7.368465, -1.426985, 2.017871], [4.490733, 7.333384, 2.109175], [8.861468, 5.920595, 4.100957], [5.989087, 0.067572, 4.124458], [11.700021, 5.858147, 4.069529], [5.963365, 5.734002, 4.117577], [2.953366, -0.027438, 4.452033], [8.484253, 4.897287, 14.702234], [4.975892, 0.334815, 14.705945], [7.211276, -1.501943, 14.726496], [9.566315, -3.168121, 14.724321], [6.130011, 6.705103, 15.078622], [10.476695, 5.242953, 12.638981], [7.015181, 0.571922, 12.709986], [6.402345, 4.695026, 12.714999], [2.876066, -0.03593, 12.718126], [5.173365, -1.743036, 12.727901], [6.66697, 2.610366, 10.597801], [6.086906, 6.700186, 10.639971], [8.406925, 4.962294, 10.630658], [4.937328, 0.284776, 10.62432], [7.25286, -1.449245, 10.648837], [2.877196, 0.010529, 8.66457], [5.245488, -1.771952, 8.556285], [10.438558, 5.304681, 8.565702], [6.934333, 0.570472, 8.488684], [6.322853, 4.63302, 8.527788], [4.870815, 0.279113, 6.569528], [7.323676, -1.388628, 6.222464], [3.776087, 8.42791, 6.610146], [6.053439, 6.724471, 6.615481], [8.289935, 4.903925, 6.530752]]}}, {"cell": "Σ5(100) twist boundary with one Li", "site": "interstitial, 11 neighbours at 2.50–3.24 Å and the next at 3.98", "energy_from_the_grain_eV": 0.588, "k_mesh": [4, 4, 2], "energy_eV": -1316552.863758494, "stress_GPa": [[0.5233, 0.1406, 0.0081], [0.1406, 0.5158, -0.2447], [0.0081, -0.2447, -0.6125]], "total_site_moment_bohr_magnetons": 0.0, "start_made_by": "relaxation in the learned potential PET-OMat", "start_angstrom": {"symbols": ["Au", "Au", "Au", "Au", "Au", "Au", "Au", "Au", "Au", "Au", "Au", "Au", "Au", "Au", "Au", "Au", "Au", "Au", "Au", "Au", "Au", "Au", "Au", "Au", "Au", "Au", "Au", "Au", "Au", "Au", "Au", "Au", "Au", "Au", "Au", "Au", "Au", "Au", "Au", "Au", "Au", "Au", "Au", "Au", "Au", "Au", "Au", "Au", "Au", "Au", "Au", "Au", "Au", "Au", "Au", "Au", "Au", "Au", "Au", "Au", "Au", "Au", "Au", "Au", "Au", "Au", "Au", "Au", "Au", "Au", "Au", "Au", "Au", "Au", "Au", "Au", "Au", "Au", "Au", "Au", "Au", "Au", "Au", "Au", "Au", "Au", "Au", "Au", "Au", "Au", "Au", "Au", "Au", "Au", "Au", "Au", "Au", "Au", "Au", "Au", "Li"], "cell": [[8.748961, -2.91632, 0.0], [2.91632, 8.748961, 0.0], [1.749792, -0.583264, 21.268301]], "positions": [[10.554215, 2.193446, 17.18033], [4.668289, 2.303639, 16.883305], [4.693617, 5.245823, 17.246492], [7.660489, 2.24525, 17.226972], [10.437587, -0.692859, 17.218186], [11.93889, 3.705662, 19.211054], [6.139225, 3.650256, 19.214801], [9.082277, 0.775561, 19.284893], [3.254054, 0.815449, 19.189658], [3.275961, 3.668353, 19.180279], [0.029037, -0.121374, 0.013818], [10.538404, -0.718184, 21.2759], [10.551516, 2.191278, 21.266632], [2.934065, 2.801574, 0.009792], [2.944515, 5.712631, 0.006756], [1.496115, 1.310047, 2.074068], [10.185173, 1.327174, 2.090222], [10.239711, 4.196654, 2.074692], [4.441133, 4.231156, 1.979641], [7.364104, 1.295849, 2.117152], [2.983055, 2.802964, 3.987436], [3.02836, 5.659523, 4.029721], [5.874852, 2.71922, 4.080576], [8.818991, -0.242502, 4.185825], [8.845186, 2.79471, 4.384177], [2.689514, 2.092555, 14.729116], [10.844681, 3.342631, 14.745134], [4.323692, 4.419935, 14.725612], [6.64462, 2.755215, 14.780658], [9.040483, 0.878157, 15.103875], [4.66066, 2.418667, 12.643159], [4.140155, 6.532237, 12.730761], [9.344935, -1.032566, 12.771386], [8.723205, 2.948577, 12.792128], [11.041197, 1.251904, 12.7988], [9.714021, -3.013528, 10.713212], [9.038842, 0.970579, 10.728004], [2.658322, 2.193476, 10.605078], [10.794597, 3.220368, 10.799531], [4.454547, 4.522452, 10.63378], [8.785037, 3.004559, 8.750346], [2.407011, 4.127477, 8.563722], [4.780573, 2.62835, 8.594414], [3.931894, 6.599575, 8.688864], [9.249885, -0.996796, 8.726771], [10.868942, 3.132443, 6.562971], [4.276199, 4.110733, 6.151459], [6.949648, 2.956737, 6.591226], [8.991789, 1.02817, 6.617111], [2.21169, 1.974051, 6.461087], [4.705012, -0.729591, 17.201431], [10.503, 5.224162, 16.868685], [7.595859, -0.599592, 17.239176], [1.814382, -0.661647, 17.222509], [7.527605, 5.137602, 17.21577], [6.101872, 0.795093, 19.204109], [9.047726, -2.188946, 19.214753], [6.15962, 6.623133, 19.291243], [9.1026, 3.723064, 19.175744], [9.104236, 6.579888, 19.185014], [5.884084, 2.779243, -0.007682], [7.636105, 5.110315, 21.249431], [4.709108, -0.69442, 21.263508], [8.778656, 5.691877, 0.015774], [5.867236, -0.137199, -0.003797], [7.368516, 4.153246, 2.066026], [4.380783, -1.621884, 2.038181], [4.419363, 1.286534, 2.023361], [7.338685, -1.59979, 2.041515], [4.453128, 7.172693, 2.049915], [8.795835, 5.669614, 4.047245], [5.8401, -0.176568, 4.024387], [11.670387, 5.611904, 4.101263], [5.900572, 5.595279, 4.07204], [2.840825, -0.056924, 4.285676], [8.497659, 4.991369, 14.715833], [4.966394, 0.388053, 14.757725], [7.217069, -1.45979, 14.726818], [9.608057, -3.066651, 14.748442], [6.121217, 6.733958, 15.079893], [10.500512, 5.345367, 12.657722], [7.027951, 0.684641, 12.845752], [6.384024, 4.805507, 12.780942], [2.928257, 0.071604, 12.724184], [5.164116, -1.62861, 12.72907], [6.704706, 2.70032, 10.705155], [6.114791, 6.830156, 10.552028], [8.302339, 5.032138, 10.747572], [4.861679, 0.441347, 10.565975], [7.216534, -1.237446, 10.784716], [2.942867, -0.088781, 8.235828], [5.316948, -1.612759, 8.642396], [10.413741, 5.364812, 9.009005], [6.923375, 0.754276, 8.587634], [6.207931, 5.2103, 8.018253], [4.881346, 1.053608, 6.320755], [7.111768, -1.050557, 6.359776], [3.23308, 8.692736, 6.793873], [7.176835, 7.088308, 6.034154], [8.873104, 5.007183, 6.708137], [4.664084, 6.756825, 6.040672]]}, "relaxed_by_dft_angstrom": {"symbols": ["Au", "Au", "Au", "Au", "Au", "Au", "Au", "Au", "Au", "Au", "Au", "Au", "Au", "Au", "Au", "Au", "Au", "Au", "Au", "Au", "Au", "Au", "Au", "Au", "Au", "Au", "Au", "Au", "Au", "Au", "Au", "Au", "Au", "Au", "Au", "Au", "Au", "Au", "Au", "Au", "Au", "Au", "Au", "Au", "Au", "Au", "Au", "Au", "Au", "Au", "Au", "Au", "Au", "Au", "Au", "Au", "Au", "Au", "Au", "Au", "Au", "Au", "Au", "Au", "Au", "Au", "Au", "Au", "Au", "Au", "Au", "Au", "Au", "Au", "Au", "Au", "Au", "Au", "Au", "Au", "Au", "Au", "Au", "Au", "Au", "Au", "Au", "Au", "Au", "Au", "Au", "Au", "Au", "Au", "Au", "Au", "Au", "Au", "Au", "Au", "Li"], "cell": [[8.748961, -2.91632, 0.0], [2.91632, 8.748961, 0.0], [1.749792, -0.583264, 21.268301]], "positions": [[10.559254, 2.195255, 17.178172], [4.671548, 2.296048, 16.883638], [4.704224, 5.237636, 17.245699], [7.662613, 2.240793, 17.225712], [10.440046, -0.692818, 17.215572], [11.943816, 3.698894, 19.209433], [6.137545, 3.639039, 19.211784], [9.081026, 0.772209, 19.279641], [3.254779, 0.812499, 19.184133], [3.274175, 3.66613, 19.179617], [0.022669, -0.121071, 0.012158], [10.531815, -0.715747, 21.269677], [10.546646, 2.195072, 21.265543], [2.929179, 2.802619, 0.008525], [2.939626, 5.706793, 0.010934], [1.499682, 1.320215, 2.066754], [10.178002, 1.335576, 2.090039], [10.229698, 4.198135, 2.08514], [4.440961, 4.236208, 1.983032], [7.355526, 1.320988, 2.114233], [2.962847, 2.823896, 3.993778], [3.03899, 5.673739, 4.037229], [5.854027, 2.736572, 4.09067], [8.802574, -0.234323, 4.17749], [8.835262, 2.801075, 4.378786], [2.693771, 2.074077, 14.729189], [10.83178, 3.339114, 14.734385], [4.301904, 4.416705, 14.727878], [6.640656, 2.779514, 14.785074], [9.040877, 0.887345, 15.101057], [4.666305, 2.419384, 12.648478], [4.137595, 6.526379, 12.740887], [9.343275, -1.029198, 12.773079], [8.715316, 2.953661, 12.793805], [11.035242, 1.243935, 12.785723], [9.707862, -3.024847, 10.710529], [9.036262, 0.974105, 10.724971], [2.657932, 2.173843, 10.61149], [10.796573, 3.227419, 10.790701], [4.438974, 4.51668, 10.637413], [8.786693, 2.999544, 8.752025], [2.409899, 4.122824, 8.566595], [4.778699, 2.618812, 8.593117], [3.950237, 6.601539, 8.672144], [9.2583, -0.995799, 8.718487], [10.867541, 3.144365, 6.563237], [4.281818, 4.105398, 6.164045], [6.957453, 2.912718, 6.597584], [9.019071, 1.027783, 6.612942], [2.203163, 1.93939, 6.445295], [4.70717, -0.738224, 17.203224], [10.50914, 5.221157, 16.866959], [7.598652, -0.602659, 17.236487], [1.818646, -0.666535, 17.223495], [7.537825, 5.129349, 17.21817], [6.104657, 0.786017, 19.206665], [9.048512, -2.196445, 19.20931], [6.158031, 6.611555, 19.294612], [9.105497, 3.719052, 19.179701], [9.108385, 6.57508, 19.189621], [5.883126, 2.782137, -0.006894], [7.636686, 5.109025, 21.252023], [4.705257, -0.694521, 21.257302], [8.780733, 5.693033, 0.01906], [5.869266, -0.135289, -0.001208], [7.370848, 4.173375, 2.075158], [4.379763, -1.608768, 2.03883], [4.413705, 1.296312, 2.021943], [7.340073, -1.595191, 2.037224], [4.442032, 7.180143, 2.035674], [8.804145, 5.69992, 4.064447], [5.857939, -0.159056, 4.025077], [11.684435, 5.626341, 4.092872], [5.899565, 5.603394, 4.07181], [2.868791, -0.067695, 4.243969], [8.501078, 5.005233, 14.711029], [4.981265, 0.387712, 14.760364], [7.223018, -1.454338, 14.721492], [9.604558, -3.073769, 14.748558], [6.11931, 6.73224, 15.085912], [10.504463, 5.350602, 12.646523], [7.024225, 0.687469, 12.836147], [6.381027, 4.813051, 12.774503], [2.926536, 0.06503, 12.732453], [5.164593, -1.630696, 12.729166], [6.703147, 2.717047, 10.697925], [6.112309, 6.825243, 10.563547], [8.315158, 5.033173, 10.73833], [4.874343, 0.440255, 10.578355], [7.220824, -1.243505, 10.773119], [2.945353, -0.025892, 8.321686], [5.310336, -1.623047, 8.640813], [10.424922, 5.369278, 8.98142], [6.933052, 0.738984, 8.590992], [6.206828, 5.181253, 8.046399], [4.861385, 1.050329, 6.319323], [7.106017, -1.054228, 6.365398], [3.242489, 8.674368, 6.774786], [7.167388, 7.09286, 6.055132], [8.842822, 4.978948, 6.706332], [4.667586, 6.753026, 6.045412]]}}], "run_times": ["r²SCAN equation of state in the DFT code (1 atoms): 14 s on 16 vCPUs (Intel Xeon).", "vibrations with the learned potential PET-OMat (108 atoms): 68 s on 16 vCPUs (Intel Xeon).", "search for sites, and vibrations, with the learned potential PET-OMat, 4 runs (96 to 108 atoms): 92 to 284 s each on 16 vCPUs (AMD EPYC).", "r²SCAN relaxation, 8 runs (96 to 108 atoms): 96 to 301 s each on 16 vCPUs (AMD EPYC, Intel Xeon).", "search for the boundary's structure with the learned potential PET-OMat, 3 runs (96 to 100 atoms): 54 to 71 s each on 16 vCPUs (AMD EPYC, Intel Xeon).", "r²SCAN relaxation, 8 runs (96 to 101 atoms): 101 to 299 s each on 60 vCPUs (AMD EPYC, Intel Xeon)."]}